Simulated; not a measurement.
{"material": "Tc in Cu at 500 K", "family": "solutes at the grain boundaries of a chip's metals", "design": {"metal": "Cu", "solute": "Tc", "kelvin": 500}, "subject": "A solute's segregation to high-angle grain boundaries of a metal", "method": "The DFT code: r²SCAN with PAW at 420 eV and Gaussian smearing of 0.2 eV, extrapolated to none, with spin where the host is Ni, and a starting spin on solutes that may keep one. One solute lies in a cube of 108 atoms, or at one of three high-angle boundaries in a periodic bicrystal of 88 to 100. The learned potential PET-OMat (or PET-MAD, for O and F in Ni) picks up to four sites at each, and DFT relaxes them. The boundaries' widths, the harmonic vibrations and the thermal expansion come from such a potential. White and Coghlan's isotherm combines the sites. Each energy is corrected, from DFT's stress, for the strain that the cell would release if the grain could swell or the boundary widen. The boundary's stiffness is the potential's.", "check_against_measurements": {"summary": "Fourteen pairs, eleven in Cu or Ni and one each in Al, Pt and Nb, were compared with tracer diffusion, Auger spectra, microanalysis and boundary energies (among them Divinski and co-workers' on Ag, Bi, Ge and Ni in Cu), whose methods can differ by 0.3 eV, and by 0.9 for Fe in Cu. The change between two solutes, which was tested only in Cu and Ni, was 0.28 eV off, against 0.46 for predicting no change (in Cu alone, 0.27 against 0.34), with 17 of 18 large changes in the right direction, and our values were on average 0.2 eV too strong, and up to 0.5, or 0.7 for Co in Nb, a metal that isn't offered because one of our boundaries in it is unsound. The measured values were about 0.6 of ours, so the error grows with the strength, and none stronger than −1.1 eV was checked outside Fe. In Fe, which isn't offered, ten pairs did worse than predicting no change (0.55 against 0.35). Six more pairs, whose measurements are probably only bounds, came out 0.2 to 0.7 eV stronger than those, and nothing checks a solute in Ag, the deepest site or the added volume. The clean boundaries' energies, which the reports print, failed a check against hot metals (0.92 J/m² in Cu, against 0.63).", "properties": {"free energy of segregation to the boundaries": {"bar": "missed, with an error in a change of 0.28 eV on the fourteen pairs that we picked after seeing the measurements and before calculating, which is just at the bar and beats the 0.46 of predicting no change, and of 0.47 eV, with 12 of 18 large changes in the right direction, under the rules as first written, where predicting no change gives 0.39", "least_change_taken_as_resolved": "0.55 eV"}}, "failed": {"a clean boundary's energy": "an error in a change of 0.60 in the logarithm, against a bar of 0.30 and 0.50 for predicting no change"}}, "limits": "Three ordered boundaries stand for a polycrystal's. The sites fill independently, so solutes neither attract nor repel one another, beyond their own images 7 to 10 Å away. Whether the solute would dissolve or precipitate isn't tested. A site is set aside if the boundary rebuilds around it and stays so without the solute. In the small cell one grain can slide about 1 Å towards a solute. Such sites are kept, and their number is rough. A solute with no preference comes out near −0.05 eV, since the sites that are counted can make several monolayers. A solute with spin starts from one state in each cell, and no lower one is sought. In test cells of non-magnetic metals, of which only Cu's had a grain boundary, other starts lowered none by more than 0.13 eV, except Co in Au (0.7 eV).", "values": [{"property": "volume that one dissolved atom adds", "value": 4.334, "unit": "Å³"}, {"property": "free energy of segregation to the boundaries", "value": -0.299, "unit": "eV"}, {"property": "segregation energy at the deepest site that was calculated", "value": -0.41, "unit": "eV"}], "free_energy_of_segregation_eV_by_kelvin": {"400": -0.305, "500": -0.299, "600": -0.296, "700": -0.294, "800": -0.295, "900": -0.296}, "report": "Cu is fcc here, with a = 3.577 Å and a bulk modulus of 163 GPa.\nIn the grain, Tc (in place of one Cu, 12 neighbours at 2.56 Å and the next at 3.58, +0.9 µB) changes the volume by +4.33 Å³, or +38% of one Cu atom's. The learned potential PET-OMat relaxed that cell, and r²SCAN relaxed it further.\nThe energy to move one Tc from the grain to each site, without vibrations, so that a negative one attracts it. The learned potential PET-OMat picked and first relaxed these sites, and r²SCAN in the DFT code relaxed them further wherever its forces asked for that. A site's number names a place in that clean boundary, and is the same for every solute in this metal. Its count can take in other sites that are nearly alike.\n  Σ5(210) tilt, clean 1.04 J/m² at 0 K:\n    -0.41 eV, counted as 7.0 sites/nm² (in place of one Cu, 0.0 Å from site 3, 12 neighbours at 2.62–2.71 Å and the next at 3.50, +1.6 µB)\n    -0.32 eV, counted as 14.0 sites/nm² (in place of one Cu, 0.2 Å from site 2, 11 neighbours at 2.51–2.75 Å and the next at 3.16, +1.4 µB)\n    -0.21 eV, counted as 21.0 sites/nm² (in place of one Cu, 0.0 Å from site 5, with like sites only 2.50 Å apart, 12 neighbours at 2.47–2.62 Å and the next at 3.52, +0.2 µB)\n  Σ9(221) tilt, clean 0.86 J/m² at 0 K:\n    -0.06 eV, counted as 10.4 sites/nm² (in place of one Cu, 0.3 Å from site 3, with like sites only 2.53 Å apart, 11 neighbours at 2.41–2.80 Å and the next at 3.28, +1.3 µB)\n    -0.05 eV, counted as 15.6 sites/nm² (in place of one Cu, 0.0 Å from site 11, with like sites only 2.51 Å apart, 12 neighbours at 2.55–2.60 Å and the next at 3.49, +1.0 µB)\n    -0.04 eV, counted as 10.4 sites/nm² (in place of one Cu, 0.1 Å from site 5, with like sites only 2.53 Å apart, 12 neighbours at 2.53–2.94 Å and the next at 3.37, +1.3 µB)\n    Sites set aside, since the metal stayed rebuilt in the potential once the solute was gone: 1.\n  Σ5(100) twist, clean 0.87 J/m² at 0 K:\n    -0.35 eV, counted as 6.3 sites/nm² (in place of one Cu, 0.0 Å from site 2, 12 neighbours at 2.63–2.67 Å and the next at 3.51, +1.5 µB)\n    -0.21 eV, counted as 25.0 sites/nm² (in place of one Cu, 0.1 Å from site 3, with like sites only 2.49 Å apart, 12 neighbours at 2.52–2.64 Å and the next at 3.50, +0.2 µB)\n    -0.15 eV, counted as 6.3 sites/nm² (in place of one Cu, 0.0 Å from site 4, 12 neighbours at 2.55–2.58 Å and the next at 3.49)\nTo the three boundaries together, at 500 K and a quarter of a monolayer, the free energy of segregation is -0.30 eV. It would be -0.31 without the vibrations and thermal expansion, which are the learned potential's, on the structures that it relaxed.", "cells": [{"cell": "clean grain", "dft_version": "0.2.0", "k_mesh": [6, 6, 6], "energy_eV": -716173.368090774, "stress_GPa": [[-0.0239, 0.0, -0.0], [0.0, -0.0239, -0.0], [-0.0, -0.0, -0.0239]], "total_site_moment_bohr_magnetons": 0.0, "start_made_by": "the ideal lattice", "start_angstrom": {"symbols": ["Cu", "Cu", "Cu", "Cu", "Cu", "Cu", "Cu", "Cu", "Cu", "Cu", "Cu", "Cu", "Cu", "Cu", "Cu", "Cu", "Cu", "Cu", "Cu", "Cu", "Cu", "Cu", "Cu", "Cu", "Cu", "Cu", "Cu", "Cu", "Cu", "Cu", "Cu", "Cu", "Cu", "Cu", "Cu", "Cu", "Cu", "Cu", "Cu", "Cu", "Cu", "Cu", "Cu", "Cu", "Cu", "Cu", "Cu", "Cu", "Cu", "Cu", "Cu", "Cu", "Cu", "Cu", "Cu", "Cu", "Cu", "Cu", "Cu", "Cu", "Cu", "Cu", "Cu", "Cu", "Cu", "Cu", "Cu", "Cu", "Cu", "Cu", "Cu", "Cu", "Cu", "Cu", "Cu", "Cu", "Cu", "Cu", "Cu", "Cu", "Cu", "Cu", "Cu", "Cu", "Cu", "Cu", "Cu", "Cu", "Cu", "Cu", "Cu", "Cu", "Cu", "Cu", "Cu", "Cu", "Cu", "Cu", "Cu", "Cu", "Cu", "Cu", "Cu", "Cu", "Cu", "Cu", "Cu", "Cu"], "cell": [[10.7304, 0.0, 0.0], [0.0, 10.7304, 0.0], [0.0, 0.0, 10.7304]], "positions": [[0.0, 0.0, 0.0], [0.0, 1.7884, 1.7884], [1.7884, 0.0, 1.7884], [1.7884, 1.7884, 0.0], [0.0, 0.0, 3.5768], [0.0, 1.7884, 5.3652], [1.7884, 0.0, 5.3652], [1.7884, 1.7884, 3.5768], [0.0, 0.0, 7.1536], [0.0, 1.7884, 8.942], [1.7884, 0.0, 8.942], [1.7884, 1.7884, 7.1536], [0.0, 3.5768, 0.0], [0.0, 5.3652, 1.7884], [1.7884, 3.5768, 1.7884], [1.7884, 5.3652, 0.0], [0.0, 3.5768, 3.5768], [0.0, 5.3652, 5.3652], [1.7884, 3.5768, 5.3652], [1.7884, 5.3652, 3.5768], [0.0, 3.5768, 7.1536], [0.0, 5.3652, 8.942], [1.7884, 3.5768, 8.942], [1.7884, 5.3652, 7.1536], [0.0, 7.1536, 0.0], [0.0, 8.942, 1.7884], [1.7884, 7.1536, 1.7884], [1.7884, 8.942, 0.0], [0.0, 7.1536, 3.5768], [0.0, 8.942, 5.3652], [1.7884, 7.1536, 5.3652], [1.7884, 8.942, 3.5768], [0.0, 7.1536, 7.1536], [0.0, 8.942, 8.942], [1.7884, 7.1536, 8.942], [1.7884, 8.942, 7.1536], [3.5768, 0.0, 0.0], [3.5768, 1.7884, 1.7884], [5.3652, 0.0, 1.7884], [5.3652, 1.7884, 0.0], [3.5768, 0.0, 3.5768], [3.5768, 1.7884, 5.3652], [5.3652, 0.0, 5.3652], [5.3652, 1.7884, 3.5768], [3.5768, 0.0, 7.1536], [3.5768, 1.7884, 8.942], [5.3652, 0.0, 8.942], [5.3652, 1.7884, 7.1536], [3.5768, 3.5768, 0.0], [3.5768, 5.3652, 1.7884], [5.3652, 3.5768, 1.7884], [5.3652, 5.3652, 0.0], [3.5768, 3.5768, 3.5768], [3.5768, 5.3652, 5.3652], [5.3652, 3.5768, 5.3652], [5.3652, 5.3652, 3.5768], [3.5768, 3.5768, 7.1536], [3.5768, 5.3652, 8.942], [5.3652, 3.5768, 8.942], [5.3652, 5.3652, 7.1536], [3.5768, 7.1536, 0.0], [3.5768, 8.942, 1.7884], [5.3652, 7.1536, 1.7884], [5.3652, 8.942, 0.0], [3.5768, 7.1536, 3.5768], [3.5768, 8.942, 5.3652], [5.3652, 7.1536, 5.3652], [5.3652, 8.942, 3.5768], [3.5768, 7.1536, 7.1536], [3.5768, 8.942, 8.942], [5.3652, 7.1536, 8.942], [5.3652, 8.942, 7.1536], [7.1536, 0.0, 0.0], [7.1536, 1.7884, 1.7884], [8.942, 0.0, 1.7884], [8.942, 1.7884, 0.0], [7.1536, 0.0, 3.5768], [7.1536, 1.7884, 5.3652], [8.942, 0.0, 5.3652], [8.942, 1.7884, 3.5768], [7.1536, 0.0, 7.1536], [7.1536, 1.7884, 8.942], [8.942, 0.0, 8.942], [8.942, 1.7884, 7.1536], [7.1536, 3.5768, 0.0], [7.1536, 5.3652, 1.7884], [8.942, 3.5768, 1.7884], [8.942, 5.3652, 0.0], [7.1536, 3.5768, 3.5768], [7.1536, 5.3652, 5.3652], [8.942, 3.5768, 5.3652], [8.942, 5.3652, 3.5768], [7.1536, 3.5768, 7.1536], [7.1536, 5.3652, 8.942], [8.942, 3.5768, 8.942], [8.942, 5.3652, 7.1536], [7.1536, 7.1536, 0.0], [7.1536, 8.942, 1.7884], [8.942, 7.1536, 1.7884], [8.942, 8.942, 0.0], [7.1536, 7.1536, 3.5768], [7.1536, 8.942, 5.3652], [8.942, 7.1536, 5.3652], [8.942, 8.942, 3.5768], [7.1536, 7.1536, 7.1536], [7.1536, 8.942, 8.942], [8.942, 7.1536, 8.942], [8.942, 8.942, 7.1536]]}, "relaxed_by_dft_angstrom": {"symbols": ["Cu", "Cu", "Cu", "Cu", "Cu", "Cu", "Cu", "Cu", "Cu", "Cu", "Cu", "Cu", "Cu", "Cu", "Cu", "Cu", "Cu", "Cu", "Cu", "Cu", "Cu", "Cu", "Cu", "Cu", "Cu", "Cu", "Cu", "Cu", "Cu", "Cu", "Cu", "Cu", "Cu", "Cu", "Cu", "Cu", "Cu", "Cu", "Cu", "Cu", "Cu", "Cu", "Cu", "Cu", "Cu", "Cu", "Cu", "Cu", "Cu", "Cu", "Cu", "Cu", "Cu", "Cu", "Cu", "Cu", "Cu", "Cu", "Cu", "Cu", "Cu", "Cu", "Cu", "Cu", "Cu", "Cu", "Cu", "Cu", "Cu", "Cu", "Cu", "Cu", "Cu", "Cu", "Cu", "Cu", "Cu", "Cu", "Cu", "Cu", "Cu", "Cu", "Cu", "Cu", "Cu", "Cu", "Cu", "Cu", "Cu", "Cu", "Cu", "Cu", "Cu", "Cu", "Cu", "Cu", "Cu", "Cu", "Cu", "Cu", "Cu", "Cu", "Cu", "Cu", "Cu", "Cu", "Cu", "Cu"], "cell": [[10.7304, 0.0, 0.0], [0.0, 10.7304, 0.0], [0.0, 0.0, 10.7304]], "positions": [[-0.0, -0.0, -0.0], [-0.0, 1.7884, 1.7884], [1.7884, -0.0, 1.7884], [1.7884, 1.7884, -0.0], [-0.0, -0.0, 3.5768], [-0.0, 1.7884, 5.3652], [1.7884, -0.0, 5.3652], [1.7884, 1.7884, 3.5768], [-0.0, -0.0, 7.1536], [-0.0, 1.7884, 8.942], [1.7884, -0.0, 8.942], [1.7884, 1.7884, 7.1536], [-0.0, 3.5768, -0.0], [-0.0, 5.3652, 1.7884], [1.7884, 3.5768, 1.7884], [1.7884, 5.3652, -0.0], [-0.0, 3.5768, 3.5768], [-0.0, 5.3652, 5.3652], [1.7884, 3.5768, 5.3652], [1.7884, 5.3652, 3.5768], [-0.0, 3.5768, 7.1536], [-0.0, 5.3652, 8.942], [1.7884, 3.5768, 8.942], [1.7884, 5.3652, 7.1536], [-0.0, 7.1536, -0.0], [-0.0, 8.942, 1.7884], [1.7884, 7.1536, 1.7884], [1.7884, 8.942, -0.0], [-0.0, 7.1536, 3.5768], [-0.0, 8.942, 5.3652], [1.7884, 7.1536, 5.3652], [1.7884, 8.942, 3.5768], [-0.0, 7.1536, 7.1536], [-0.0, 8.942, 8.942], [1.7884, 7.1536, 8.942], [1.7884, 8.942, 7.1536], [3.5768, -0.0, -0.0], [3.5768, 1.7884, 1.7884], [5.3652, -0.0, 1.7884], [5.3652, 1.7884, -0.0], [3.5768, -0.0, 3.5768], [3.5768, 1.7884, 5.3652], [5.3652, -0.0, 5.3652], [5.3652, 1.7884, 3.5768], [3.5768, -0.0, 7.1536], [3.5768, 1.7884, 8.942], [5.3652, -0.0, 8.942], [5.3652, 1.7884, 7.1536], [3.5768, 3.5768, -0.0], [3.5768, 5.3652, 1.7884], [5.3652, 3.5768, 1.7884], [5.3652, 5.3652, -0.0], [3.5768, 3.5768, 3.5768], [3.5768, 5.3652, 5.3652], [5.3652, 3.5768, 5.3652], [5.3652, 5.3652, 3.5768], [3.5768, 3.5768, 7.1536], [3.5768, 5.3652, 8.942], [5.3652, 3.5768, 8.942], [5.3652, 5.3652, 7.1536], [3.5768, 7.1536, -0.0], [3.5768, 8.942, 1.7884], [5.3652, 7.1536, 1.7884], [5.3652, 8.942, -0.0], [3.5768, 7.1536, 3.5768], [3.5768, 8.942, 5.3652], [5.3652, 7.1536, 5.3652], [5.3652, 8.942, 3.5768], [3.5768, 7.1536, 7.1536], [3.5768, 8.942, 8.942], [5.3652, 7.1536, 8.942], [5.3652, 8.942, 7.1536], [7.1536, -0.0, -0.0], [7.1536, 1.7884, 1.7884], [8.942, -0.0, 1.7884], [8.942, 1.7884, -0.0], [7.1536, -0.0, 3.5768], [7.1536, 1.7884, 5.3652], [8.942, -0.0, 5.3652], [8.942, 1.7884, 3.5768], [7.1536, -0.0, 7.1536], [7.1536, 1.7884, 8.942], [8.942, -0.0, 8.942], [8.942, 1.7884, 7.1536], [7.1536, 3.5768, -0.0], [7.1536, 5.3652, 1.7884], [8.942, 3.5768, 1.7884], [8.942, 5.3652, -0.0], [7.1536, 3.5768, 3.5768], [7.1536, 5.3652, 5.3652], [8.942, 3.5768, 5.3652], [8.942, 5.3652, 3.5768], [7.1536, 3.5768, 7.1536], [7.1536, 5.3652, 8.942], [8.942, 3.5768, 8.942], [8.942, 5.3652, 7.1536], [7.1536, 7.1536, -0.0], [7.1536, 8.942, 1.7884], [8.942, 7.1536, 1.7884], [8.942, 8.942, -0.0], [7.1536, 7.1536, 3.5768], [7.1536, 8.942, 5.3652], [8.942, 7.1536, 5.3652], [8.942, 8.942, 3.5768], [7.1536, 7.1536, 7.1536], [7.1536, 8.942, 8.942], [8.942, 7.1536, 8.942], [8.942, 8.942, 7.1536]]}}, {"cell": "grain with one Tc", "site": "in place of one Cu, 12 neighbours at 2.56 Å and the next at 3.58, +0.9 µB", "energy_from_the_grain_eV": 0.0, "dft_version": "0.2.0", "k_mesh": [6, 6, 6], "energy_eV": -714950.1918498173, "stress_GPa": [[-0.5964, 0.0, -0.0], [0.0, -0.5964, -0.0], [-0.0, -0.0, -0.5964]], "total_site_moment_bohr_magnetons": 1.23, "start_made_by": "relaxation in the learned potential PET-OMat", "start_angstrom": {"symbols": ["Tc", "Cu", "Cu", "Cu", "Cu", "Cu", "Cu", "Cu", "Cu", "Cu", "Cu", "Cu", "Cu", "Cu", "Cu", "Cu", "Cu", "Cu", "Cu", "Cu", "Cu", "Cu", "Cu", "Cu", "Cu", "Cu", "Cu", "Cu", "Cu", "Cu", "Cu", "Cu", "Cu", "Cu", "Cu", "Cu", "Cu", "Cu", "Cu", "Cu", "Cu", "Cu", "Cu", "Cu", "Cu", "Cu", "Cu", "Cu", "Cu", "Cu", "Cu", "Cu", "Cu", "Cu", "Cu", "Cu", "Cu", "Cu", "Cu", "Cu", "Cu", "Cu", "Cu", "Cu", "Cu", "Cu", "Cu", "Cu", "Cu", "Cu", "Cu", "Cu", "Cu", "Cu", "Cu", "Cu", "Cu", "Cu", "Cu", "Cu", "Cu", "Cu", "Cu", "Cu", "Cu", "Cu", "Cu", "Cu", "Cu", "Cu", "Cu", "Cu", "Cu", "Cu", "Cu", "Cu", "Cu", "Cu", "Cu", "Cu", "Cu", "Cu", "Cu", "Cu", "Cu", "Cu", "Cu", "Cu"], "cell": [[10.7304, 0.0, 0.0], [0.0, 10.7304, 0.0], [0.0, 0.0, 10.7304]], "positions": [[0.001142, 0.002503, 0.005775], [0.001142, 1.811872, 1.815143], [1.81051, 0.002503, 1.815143], [1.81051, 1.811872, 0.005775], [0.001142, 0.002503, 3.581366], [0.001142, 1.791324, 5.370975], [1.789963, 0.002503, 5.370975], [1.794461, 1.795822, 3.590403], [0.001142, 0.002503, 7.160584], [0.001142, 1.811872, 8.926807], [1.81051, 0.002503, 8.926807], [1.794461, 1.795822, 7.151547], [0.001142, 3.578094, 0.005775], [0.001142, 5.367703, 1.794596], [1.794461, 3.587131, 1.799094], [1.789963, 5.367703, 0.005775], [0.001142, 3.587034, 3.590306], [0.001142, 5.367703, 5.370975], [1.791596, 3.58234, 5.370975], [1.791596, 5.367703, 3.585612], [0.001142, 3.587034, 7.151644], [0.001142, 5.367703, 8.947354], [1.794461, 3.587131, 8.942856], [1.791596, 5.367703, 7.156339], [0.001142, 7.157312, 0.005775], [0.001142, 8.923535, 1.815143], [1.794461, 7.148275, 1.799094], [1.81051, 8.923535, 0.005775], [0.001142, 7.148372, 3.590306], [0.001142, 8.944082, 5.370975], [1.791596, 7.153067, 5.370975], [1.794461, 8.939584, 3.590403], [0.001142, 7.148372, 7.151644], [0.001142, 8.923535, 8.926807], [1.794461, 7.148275, 8.942856], [1.794461, 8.939584, 7.151547], [3.576733, 0.002503, 0.005775], [3.585769, 1.795822, 1.799094], [5.366342, 0.002503, 1.794596], [5.366342, 1.791324, 0.005775], [3.585672, 0.002503, 3.590306], [3.580978, 1.792958, 5.370975], [5.366342, 0.002503, 5.370975], [5.366342, 1.792958, 3.585612], [3.585672, 0.002503, 7.151644], [3.585769, 1.795822, 8.942856], [5.366342, 0.002503, 8.947354], [5.366342, 1.792958, 7.156339], [3.585672, 3.587034, 0.005775], [3.580978, 5.367703, 1.79623], [5.366342, 3.58234, 1.79623], [5.366342, 5.367703, 0.005775], [3.580909, 3.582271, 3.585543], [3.579912, 5.367703, 5.370975], [5.366342, 3.581273, 5.370975], [5.366342, 5.367703, 3.584545], [3.580909, 3.582271, 7.156408], [3.580978, 5.367703, 8.94572], [5.366342, 3.58234, 8.94572], [5.366342, 5.367703, 7.157405], [3.585672, 7.148372, 0.005775], [3.585769, 8.939584, 1.799094], [5.366342, 7.153067, 1.79623], [5.366342, 8.944082, 0.005775], [3.580909, 7.153136, 3.585543], [3.580978, 8.942448, 5.370975], [5.366342, 7.154133, 5.370975], [5.366342, 8.942448, 3.585612], [3.580909, 7.153136, 7.156408], [3.585769, 8.939584, 8.942856], [5.366342, 7.153067, 8.94572], [5.366342, 8.942448, 7.156339], [7.15595, 0.002503, 0.005775], [7.146914, 1.795822, 1.799094], [8.922173, 0.002503, 1.815143], [8.922173, 1.811872, 0.005775], [7.147011, 0.002503, 3.590306], [7.151705, 1.792958, 5.370975], [8.942721, 0.002503, 5.370975], [8.938222, 1.795822, 3.590403], [7.147011, 0.002503, 7.151644], [7.146914, 1.795822, 8.942856], [8.922173, 0.002503, 8.926807], [8.938222, 1.795822, 7.151547], [7.147011, 3.587034, 0.005775], [7.151705, 5.367703, 1.79623], [8.938222, 3.587131, 1.799094], [8.942721, 5.367703, 0.005775], [7.151774, 3.582271, 3.585543], [7.152771, 5.367703, 5.370975], [8.941087, 3.58234, 5.370975], [8.941087, 5.367703, 3.585612], [7.151774, 3.582271, 7.156408], [7.151705, 5.367703, 8.94572], [8.938222, 3.587131, 8.942856], [8.941087, 5.367703, 7.156339], [7.147011, 7.148372, 0.005775], [7.146914, 8.939584, 1.799094], [8.938222, 7.148275, 1.799094], [8.922173, 8.923535, 0.005775], [7.151774, 7.153136, 3.585543], [7.151705, 8.942448, 5.370975], [8.941087, 7.153067, 5.370975], [8.938222, 8.939584, 3.590403], [7.151774, 7.153136, 7.156408], [7.146914, 8.939584, 8.942856], [8.938222, 7.148275, 8.942856], [8.938222, 8.939584, 7.151547]]}, "relaxed_by_dft_angstrom": {"symbols": ["Tc", "Cu", "Cu", "Cu", "Cu", "Cu", "Cu", "Cu", "Cu", "Cu", "Cu", "Cu", "Cu", "Cu", "Cu", "Cu", "Cu", "Cu", "Cu", "Cu", "Cu", "Cu", "Cu", "Cu", "Cu", "Cu", "Cu", "Cu", "Cu", "Cu", "Cu", "Cu", "Cu", "Cu", "Cu", "Cu", "Cu", "Cu", "Cu", "Cu", "Cu", "Cu", "Cu", "Cu", "Cu", "Cu", "Cu", "Cu", "Cu", "Cu", "Cu", "Cu", "Cu", "Cu", "Cu", "Cu", "Cu", "Cu", "Cu", "Cu", "Cu", "Cu", "Cu", "Cu", "Cu", "Cu", "Cu", "Cu", "Cu", "Cu", "Cu", "Cu", "Cu", "Cu", "Cu", "Cu", "Cu", "Cu", "Cu", "Cu", "Cu", "Cu", "Cu", "Cu", "Cu", "Cu", "Cu", "Cu", "Cu", "Cu", "Cu", "Cu", "Cu", "Cu", "Cu", "Cu", "Cu", "Cu", "Cu", "Cu", "Cu", "Cu", "Cu", "Cu", "Cu", "Cu", "Cu", "Cu"], "cell": [[10.7304, 0.0, 0.0], [0.0, 10.7304, 0.0], [0.0, 0.0, 10.7304]], "positions": [[0.001142, 0.002503, 0.005775], [0.001142, 1.815521, 1.818793], [1.81416, 0.002503, 1.818793], [1.81416, 1.815521, 0.005775], [0.001142, 0.002503, 3.584858], [0.001142, 1.792163, 5.370975], [1.790802, 0.002503, 5.370975], [1.793829, 1.79519, 3.589541], [0.001142, 0.002503, 7.157092], [0.001142, 1.815521, 8.923157], [1.81416, 0.002503, 8.923157], [1.793829, 1.79519, 7.152409], [0.001142, 3.581586, 0.005775], [0.001142, 5.367703, 1.795435], [1.793829, 3.586269, 1.798462], [1.790802, 5.367703, 0.005775], [0.001142, 3.588439, 3.591711], [0.001142, 5.367703, 5.370975], [1.792286, 3.581698, 5.370975], [1.792286, 5.367703, 3.58497], [0.001142, 3.588439, 7.150239], [0.001142, 5.367703, 8.946515], [1.793829, 3.586269, 8.943488], [1.792286, 5.367703, 7.15698], [0.001142, 7.153821, 0.005775], [0.001142, 8.919885, 1.818793], [1.793829, 7.149137, 1.798462], [1.81416, 8.919885, 0.005775], [0.001142, 7.146967, 3.591711], [0.001142, 8.943243, 5.370975], [1.792286, 7.153708, 5.370975], [1.793829, 8.940216, 3.589541], [0.001142, 7.146967, 7.150239], [0.001142, 8.919885, 8.923157], [1.793829, 7.149137, 8.943488], [1.793829, 8.940216, 7.152409], [3.580224, 0.002503, 0.005775], [3.584908, 1.79519, 1.798462], [5.366342, 0.002503, 1.795435], [5.366342, 1.792163, 0.005775], [3.587077, 0.002503, 3.591711], [3.580337, 1.793647, 5.370975], [5.366342, 0.002503, 5.370975], [5.366342, 1.793647, 3.58497], [3.587077, 0.002503, 7.150239], [3.584908, 1.79519, 8.943488], [5.366342, 0.002503, 8.946515], [5.366342, 1.793647, 7.15698], [3.587077, 3.588439, 0.005775], [3.580337, 5.367703, 1.796919], [5.366342, 3.581698, 1.796919], [5.366342, 5.367703, 0.005775], [3.579952, 3.581314, 3.584586], [3.579815, 5.367703, 5.370975], [5.366342, 3.581177, 5.370975], [5.366342, 5.367703, 3.584449], [3.579952, 3.581314, 7.157365], [3.580337, 5.367703, 8.945031], [5.366342, 3.581698, 8.945031], [5.366342, 5.367703, 7.157501], [3.587077, 7.146967, 0.005775], [3.584908, 8.940216, 1.798462], [5.366342, 7.153708, 1.796919], [5.366342, 8.943243, 0.005775], [3.579952, 7.154093, 3.584586], [3.580337, 8.941759, 5.370975], [5.366342, 7.15423, 5.370975], [5.366342, 8.941759, 3.58497], [3.579952, 7.154093, 7.157365], [3.584908, 8.940216, 8.943488], [5.366342, 7.153708, 8.945031], [5.366342, 8.941759, 7.15698], [7.152459, 0.002503, 0.005775], [7.147776, 1.79519, 1.798462], [8.918523, 0.002503, 1.818793], [8.918523, 1.815521, 0.005775], [7.145606, 0.002503, 3.591711], [7.152347, 1.793647, 5.370975], [8.941881, 0.002503, 5.370975], [8.938855, 1.79519, 3.589541], [7.145606, 0.002503, 7.150239], [7.147776, 1.79519, 8.943488], [8.918523, 0.002503, 8.923157], [8.938855, 1.79519, 7.152409], [7.145606, 3.588439, 0.005775], [7.152347, 5.367703, 1.796919], [8.938855, 3.586269, 1.798462], [8.941881, 5.367703, 0.005775], [7.152731, 3.581314, 3.584586], [7.152868, 5.367703, 5.370975], [8.940398, 3.581698, 5.370975], [8.940398, 5.367703, 3.58497], [7.152731, 3.581314, 7.157365], [7.152347, 5.367703, 8.945031], [8.938855, 3.586269, 8.943488], [8.940398, 5.367703, 7.15698], [7.145606, 7.146967, 0.005775], [7.147776, 8.940216, 1.798462], [8.938855, 7.149137, 1.798462], [8.918523, 8.919885, 0.005775], [7.152731, 7.154093, 3.584586], [7.152347, 8.941759, 5.370975], [8.940398, 7.153708, 5.370975], [8.938855, 8.940216, 3.589541], [7.152731, 7.154093, 7.157365], [7.147776, 8.940216, 8.943488], [8.938855, 7.149137, 8.943488], [8.938855, 8.940216, 7.152409]]}}, {"cell": "clean Σ5(210) tilt boundary", "dft_version": "0.2.0", "k_mesh": [5, 4, 2], "energy_eV": -583541.2245810655, "stress_GPa": [[1.6863, 0.0022, -0.0422], [0.0022, 2.2322, -0.0148], [-0.0422, -0.0148, 0.4077]], "total_site_moment_bohr_magnetons": 0.0, "start_made_by": "relaxation in the learned potential PET-OMat", "start_angstrom": {"symbols": ["Cu", "Cu", "Cu", "Cu", "Cu", "Cu", "Cu", "Cu", "Cu", "Cu", "Cu", "Cu", "Cu", "Cu", "Cu", "Cu", "Cu", "Cu", "Cu", "Cu", "Cu", "Cu", "Cu", "Cu", "Cu", "Cu", "Cu", "Cu", "Cu", "Cu", "Cu", "Cu", "Cu", "Cu", "Cu", "Cu", "Cu", "Cu", "Cu", "Cu", "Cu", "Cu", "Cu", "Cu", "Cu", "Cu", "Cu", "Cu", "Cu", "Cu", "Cu", "Cu", "Cu", "Cu", "Cu", "Cu", "Cu", "Cu", "Cu", "Cu", "Cu", "Cu", "Cu", "Cu", "Cu", "Cu", "Cu", "Cu", "Cu", "Cu", "Cu", "Cu", "Cu", "Cu", "Cu", "Cu", "Cu", "Cu", "Cu", "Cu", "Cu", "Cu", "Cu", "Cu", "Cu", "Cu", "Cu", "Cu"], "cell": [[7.1536, 0.0, 0.0], [0.0, 7.997968, -0.0], [1.758593, 0.866447, 18.300013]], "positions": [[3.562939, 0.94351, 14.136372], [5.345896, 2.512504, 15.267033], [3.558247, 4.099285, 15.811182], [3.557075, 1.659672, 16.693875], [5.344671, 3.305756, 17.542357], [7.162472, 0.019972, 0.011272], [1.796867, 1.599619, 0.7802], [3.584463, 3.245703, 1.628682], [3.583291, 0.806091, 2.511375], [1.795642, 2.392871, 3.055524], [1.790199, 7.960849, 4.186185], [5.35631, 2.478692, 12.999108], [3.5673, 4.066663, 12.468196], [3.568505, 1.630725, 11.571535], [5.35801, 3.269943, 10.727348], [1.781552, 0.850951, 9.980081], [3.570769, 2.452688, 9.161279], [5.359986, 4.054424, 8.342476], [1.783528, 1.635432, 7.595209], [3.573033, 3.27465, 6.751022], [3.574239, 0.838712, 5.854361], [1.785228, 2.426683, 5.32345], [5.351339, 4.942494, 14.136372], [7.134296, 6.511488, 15.267033], [5.346647, 8.098268, 15.811182], [5.345475, 5.658656, 16.693875], [7.133071, 7.30474, 17.542357], [1.797272, 4.018956, 0.011272], [3.585267, 5.598603, 0.7802], [5.372863, 7.244687, 1.628682], [5.371691, 4.805074, 2.511375], [3.584042, 6.391855, 3.055524], [3.578599, 3.961865, 4.186185], [7.14471, 6.477676, 12.999108], [5.3557, 8.065647, 12.468196], [5.356905, 5.629709, 11.571535], [7.14641, 7.268927, 10.727348], [3.569952, 4.849935, 9.980081], [5.359169, 6.451671, 9.161279], [7.148386, 8.053408, 8.342476], [3.571928, 5.634416, 7.595209], [5.361433, 7.273634, 6.751022], [5.362639, 4.837696, 5.854361], [3.573628, 6.425667, 5.32345], [7.139739, 0.94351, 14.136372], [1.769096, 2.512504, 15.267033], [7.135047, 4.099285, 15.811182], [7.133875, 1.659672, 16.693875], [1.767871, 3.305756, 17.542357], [3.585672, 0.019972, 0.011272], [5.373667, 1.599619, 0.7802], [7.161263, 3.245703, 1.628682], [7.160091, 0.806091, 2.511375], [5.372442, 2.392871, 3.055524], [5.366999, 7.960849, 4.186185], [1.77951, 2.478692, 12.999108], [7.1441, 4.066663, 12.468196], [7.145305, 1.630725, 11.571535], [1.78121, 3.269943, 10.727348], [5.358352, 0.850951, 9.980081], [7.147569, 2.452688, 9.161279], [1.783186, 4.054424, 8.342476], [5.360328, 1.635432, 7.595209], [7.149833, 3.27465, 6.751022], [7.151039, 0.838712, 5.854361], [5.362028, 2.426683, 5.32345], [1.774539, 4.942494, 14.136372], [3.557496, 6.511488, 15.267033], [1.769847, 8.098268, 15.811182], [1.768675, 5.658656, 16.693875], [3.556271, 7.30474, 17.542357], [5.374072, 4.018956, 0.011272], [7.162067, 5.598603, 0.7802], [1.796063, 7.244687, 1.628682], [1.794891, 4.805074, 2.511375], [7.160842, 6.391855, 3.055524], [7.155399, 3.961865, 4.186185], [3.56791, 6.477676, 12.999108], [1.7789, 8.065647, 12.468196], [1.780105, 5.629709, 11.571535], [3.56961, 7.268927, 10.727348], [7.146752, 4.849935, 9.980081], [1.782369, 6.451671, 9.161279], [3.571586, 8.053408, 8.342476], [7.148728, 5.634416, 7.595209], [1.784633, 7.273634, 6.751022], [1.785839, 4.837696, 5.854361], [7.150428, 6.425667, 5.32345]]}, "relaxed_by_dft_angstrom": {"symbols": ["Cu", "Cu", "Cu", "Cu", "Cu", "Cu", "Cu", "Cu", "Cu", "Cu", "Cu", "Cu", "Cu", "Cu", "Cu", "Cu", "Cu", "Cu", "Cu", "Cu", "Cu", "Cu", "Cu", "Cu", "Cu", "Cu", "Cu", "Cu", "Cu", "Cu", "Cu", "Cu", "Cu", "Cu", "Cu", "Cu", "Cu", "Cu", "Cu", "Cu", "Cu", "Cu", "Cu", "Cu", "Cu", "Cu", "Cu", "Cu", "Cu", "Cu", "Cu", "Cu", "Cu", "Cu", "Cu", "Cu", "Cu", "Cu", "Cu", "Cu", "Cu", "Cu", "Cu", "Cu", "Cu", "Cu", "Cu", "Cu", "Cu", "Cu", "Cu", "Cu", "Cu", "Cu", "Cu", "Cu", "Cu", "Cu", "Cu", "Cu", "Cu", "Cu", "Cu", "Cu", "Cu", "Cu", "Cu", "Cu"], "cell": [[7.1536, 0.0, 0.0], [0.0, 7.997968, 0.0], [1.758593, 0.866447, 18.300013]], "positions": [[3.562939, 0.94351, 14.136372], [5.345896, 2.512504, 15.267033], [3.558247, 4.099284, 15.811182], [3.557075, 1.659672, 16.693875], [5.344671, 3.305756, 17.542357], [7.162473, 0.019972, 0.011272], [1.796867, 1.599619, 0.7802], [3.584463, 3.245703, 1.628682], [3.583291, 0.806091, 2.511375], [1.795642, 2.392871, 3.055524], [1.790199, 7.960849, 4.186185], [5.35631, 2.478692, 12.999108], [3.5673, 4.066663, 12.468196], [3.568505, 1.630725, 11.571535], [5.35801, 3.269943, 10.727348], [1.781552, 0.850951, 9.980081], [3.570769, 2.452687, 9.161279], [5.359986, 4.054424, 8.342476], [1.783528, 1.635432, 7.595209], [3.573033, 3.27465, 6.751022], [3.574239, 0.838712, 5.854361], [1.785228, 2.426683, 5.32345], [5.351339, 4.942494, 14.136372], [7.134296, 6.511488, 15.267033], [5.346647, 8.098268, 15.811182], [5.345475, 5.658656, 16.693875], [7.133071, 7.30474, 17.542357], [1.797273, 4.018956, 0.011272], [3.585267, 5.598603, 0.7802], [5.372863, 7.244687, 1.628682], [5.371691, 4.805075, 2.511375], [3.584042, 6.391855, 3.055524], [3.578599, 3.961865, 4.186185], [7.14471, 6.477676, 12.999108], [5.3557, 8.065647, 12.468196], [5.356905, 5.629709, 11.571535], [7.14641, 7.268927, 10.727348], [3.569952, 4.849935, 9.980081], [5.359169, 6.451672, 9.161279], [7.148386, 8.053408, 8.342476], [3.571928, 5.634416, 7.595209], [5.361433, 7.273634, 6.751022], [5.362639, 4.837696, 5.854361], [3.573628, 6.425667, 5.32345], [7.139739, 0.94351, 14.136372], [1.769096, 2.512504, 15.267033], [7.135047, 4.099284, 15.811182], [7.133875, 1.659672, 16.693875], [1.767871, 3.305756, 17.542357], [3.585673, 0.019972, 0.011272], [5.373667, 1.599619, 0.7802], [7.161263, 3.245703, 1.628682], [7.160091, 0.806091, 2.511375], [5.372442, 2.392871, 3.055524], [5.366999, 7.960849, 4.186185], [1.77951, 2.478692, 12.999108], [7.1441, 4.066663, 12.468196], [7.145305, 1.630725, 11.571535], [1.78121, 3.269943, 10.727348], [5.358352, 0.850951, 9.980081], [7.147569, 2.452687, 9.161279], [1.783186, 4.054424, 8.342476], [5.360328, 1.635432, 7.595209], [7.149833, 3.27465, 6.751022], [7.151039, 0.838712, 5.854361], [5.362028, 2.426683, 5.32345], [1.774539, 4.942494, 14.136372], [3.557496, 6.511488, 15.267033], [1.769847, 8.098268, 15.811182], [1.768675, 5.658656, 16.693875], [3.556271, 7.30474, 17.542357], [5.374073, 4.018956, 0.011272], [7.162067, 5.598603, 0.7802], [1.796063, 7.244687, 1.628682], [1.794891, 4.805075, 2.511375], [7.160842, 6.391855, 3.055524], [7.155399, 3.961865, 4.186185], [3.56791, 6.477676, 12.999108], [1.7789, 8.065647, 12.468196], [1.780105, 5.629709, 11.571535], [3.56961, 7.268927, 10.727348], [7.146752, 4.849935, 9.980081], [1.782369, 6.451672, 9.161279], [3.571586, 8.053408, 8.342476], [7.148728, 5.634416, 7.595209], [1.784633, 7.273634, 6.751022], [1.785839, 4.837696, 5.854361], [7.150428, 6.425667, 5.32345]]}}, {"cell": "Σ5(210) tilt boundary with one Tc", "site": "in place of one Cu, 0.0 Å from site 3, 12 neighbours at 2.62–2.71 Å and the next at 3.50, +1.6 µB", "energy_from_the_grain_eV": -0.41, "dft_version": "0.2.0", "k_mesh": [5, 4, 2], "energy_eV": -582318.454562975, "stress_GPa": [[1.2379, -0.0021, -0.0626], [-0.0021, 2.0168, 0.0577], [-0.0626, 0.0577, -0.3859]], "total_site_moment_bohr_magnetons": 1.78, "start_made_by": "relaxation in the learned potential PET-OMat", "start_angstrom": {"symbols": ["Cu", "Cu", "Cu", "Cu", "Cu", "Cu", "Cu", "Cu", "Cu", "Cu", "Cu", "Cu", "Cu", "Cu", "Cu", "Cu", "Cu", "Cu", "Cu", "Cu", "Cu", "Cu", "Cu", "Cu", "Cu", "Cu", "Cu", "Cu", "Cu", "Cu", "Cu", "Cu", "Cu", "Cu", "Cu", "Cu", "Cu", "Cu", "Cu", "Cu", "Cu", "Cu", "Cu", "Cu", "Cu", "Cu", "Cu", "Cu", "Cu", "Cu", "Cu", "Cu", "Cu", "Cu", "Cu", "Cu", "Cu", "Cu", "Cu", "Cu", "Cu", "Cu", "Cu", "Cu", "Cu", "Cu", "Cu", "Cu", "Cu", "Cu", "Cu", "Cu", "Cu", "Cu", "Cu", "Cu", "Tc", "Cu", "Cu", "Cu", "Cu", "Cu", "Cu", "Cu", "Cu", "Cu", "Cu", "Cu"], "cell": [[7.1536, 0.0, 0.0], [0.0, 7.997968, 0.0], [1.758593, 0.866447, 18.300013]], "positions": [[3.565696, 0.943586, 14.142568], [5.346404, 2.504596, 15.270123], [3.558268, 4.094353, 15.800052], [3.554039, 1.660403, 16.697179], [5.344189, 3.304659, 17.534704], [7.161904, 0.025731, 0.024189], [1.79319, 1.60334, 0.781722], [3.583193, 3.241684, 1.605941], [3.581545, 0.809548, 2.490247], [1.811285, 2.404427, 3.058168], [1.808294, 7.972099, 4.191013], [5.357218, 2.482275, 13.00599], [3.566836, 4.069723, 12.478616], [3.56882, 1.631424, 11.583215], [5.35834, 3.272464, 10.741299], [1.780134, 0.853434, 9.992109], [3.571173, 2.45204, 9.182714], [5.359763, 4.056397, 8.365667], [1.781739, 1.636786, 7.608811], [3.573649, 3.267271, 6.786919], [3.57507, 0.836018, 5.888318], [1.806738, 2.430227, 5.335989], [5.352622, 4.944054, 14.138057], [7.13379, 6.51146, 15.271279], [5.345358, 8.094781, 15.821232], [5.345117, 5.657341, 16.691441], [7.136815, 7.309024, 17.544828], [1.796937, 4.019274, -0.003268], [3.584072, 5.608659, 0.772175], [5.381992, 7.254046, 1.633223], [5.346969, 4.814171, 2.483784], [3.583155, 6.412325, 3.055734], [3.579308, 3.992546, 4.191684], [7.144364, 6.480721, 13.004281], [5.354965, 8.067927, 12.476503], [5.356907, 5.634004, 11.578651], [7.146963, 7.273669, 10.735561], [3.570344, 4.85378, 9.993387], [5.361552, 6.458103, 9.170186], [7.148968, 8.058813, 8.343832], [3.572483, 5.643945, 7.612332], [5.373613, 7.2801, 6.75583], [5.338802, 4.84299, 5.89259], [3.574237, 6.441683, 5.332042], [7.137624, 0.940279, 14.144033], [1.76833, 2.505573, 15.267587], [7.134631, 4.095113, 15.800521], [7.136052, 1.659575, 16.697169], [1.766978, 3.306318, 17.537735], [3.584963, 0.022426, 0.011418], [5.375422, 1.602699, 0.781455], [7.160152, 3.25209, 1.622011], [7.159868, 0.82021, 2.551864], [5.35407, 2.402273, 3.05737], [5.349253, 7.972405, 4.190938], [1.778815, 2.481095, 13.004022], [7.145045, 4.070316, 12.471126], [7.145296, 1.630694, 11.584758], [1.781128, 3.272845, 10.740271], [5.360599, 0.853357, 9.991822], [7.147737, 2.453653, 9.177619], [1.784497, 4.056708, 8.365132], [5.363089, 1.636646, 7.608371], [7.15094, 3.277762, 6.770829], [7.152164, 0.848756, 5.82364], [5.343436, 2.431023, 5.335894], [1.7735, 4.944619, 14.141659], [3.557121, 6.510151, 15.271705], [1.770257, 8.096755, 15.813687], [1.767953, 5.656468, 16.693372], [3.551412, 7.309111, 17.545044], [5.37283, 4.019522, -0.00292], [7.1615, 5.599275, 0.775156], [1.784982, 7.253963, 1.633254], [1.817742, 4.814746, 2.484942], [7.159566, 6.374051, 3.059082], [7.154778, 3.93444, 4.193822], [3.568188, 6.480843, 13.005036], [1.779846, 8.068065, 12.478944], [1.780501, 5.633751, 11.579911], [3.569594, 7.272283, 10.734915], [7.147029, 4.853712, 9.98975], [1.780861, 6.457837, 9.170383], [3.572017, 8.055983, 8.353925], [7.149437, 5.638057, 7.61142], [1.773777, 7.280477, 6.75551], [1.811091, 4.842513, 5.890951], [7.151318, 6.399325, 5.325649]]}, "relaxed_by_dft_angstrom": {"symbols": ["Cu", "Cu", "Cu", "Cu", "Cu", "Cu", "Cu", "Cu", "Cu", "Cu", "Cu", "Cu", "Cu", "Cu", "Cu", "Cu", "Cu", "Cu", "Cu", "Cu", "Cu", "Cu", "Cu", "Cu", "Cu", "Cu", "Cu", "Cu", "Cu", "Cu", "Cu", "Cu", "Cu", "Cu", "Cu", "Cu", "Cu", "Cu", "Cu", "Cu", "Cu", "Cu", "Cu", "Cu", "Cu", "Cu", "Cu", "Cu", "Cu", "Cu", "Cu", "Cu", "Cu", "Cu", "Cu", "Cu", "Cu", "Cu", "Cu", "Cu", "Cu", "Cu", "Cu", "Cu", "Cu", "Cu", "Cu", "Cu", "Cu", "Cu", "Cu", "Cu", "Cu", "Cu", "Cu", "Cu", "Tc", "Cu", "Cu", "Cu", "Cu", "Cu", "Cu", "Cu", "Cu", "Cu", "Cu", "Cu"], "cell": [[7.1536, 0.0, 0.0], [0.0, 7.997968, 0.0], [1.758593, 0.866447, 18.300013]], "positions": [[3.56492, 0.936939, 14.142874], [5.345194, 2.500058, 15.267342], [3.556754, 4.089003, 15.809557], [3.553419, 1.659422, 16.696379], [5.345004, 3.30096, 17.532501], [7.161341, 0.027892, 0.019195], [1.79471, 1.607087, 0.779857], [3.5833, 3.246906, 1.603216], [3.581603, 0.808678, 2.478092], [1.814992, 2.406552, 3.056609], [1.803433, 7.982418, 4.191529], [5.356222, 2.478068, 13.007654], [3.567592, 4.066096, 12.466807], [3.569994, 1.630637, 11.58747], [5.360468, 3.270484, 10.744442], [1.779903, 0.854118, 9.996379], [3.571468, 2.451485, 9.186246], [5.358724, 4.056605, 8.373155], [1.784298, 1.638492, 7.613031], [3.573544, 3.271615, 6.789312], [3.57448, 0.830989, 5.899201], [1.810539, 2.428028, 5.341149], [5.350255, 4.936534, 14.137128], [7.133916, 6.507227, 15.265812], [5.346052, 8.092124, 15.829101], [5.346174, 5.651711, 16.683557], [7.137681, 7.309326, 17.536499], [1.797425, 4.019264, -0.013811], [3.584913, 5.614467, 0.75852], [5.37797, 7.256249, 1.627779], [5.346918, 4.820045, 2.441465], [3.582639, 6.409947, 3.055292], [3.578376, 4.003694, 4.19171], [7.145498, 6.473875, 13.003333], [5.355606, 8.063406, 12.471996], [5.356881, 5.633402, 11.582082], [7.147058, 7.27252, 10.737844], [3.571465, 4.852684, 9.998052], [5.363486, 6.460683, 9.174854], [7.14908, 8.060105, 8.347164], [3.573043, 5.651358, 7.624211], [5.370523, 7.280908, 6.757582], [5.338603, 4.845457, 5.930603], [3.573965, 6.435055, 5.329832], [7.137892, 0.936122, 14.143454], [1.770195, 2.49823, 15.260993], [7.13617, 4.089517, 15.800945], [7.137328, 1.660793, 16.694639], [1.766613, 3.302724, 17.528859], [3.585165, 0.024426, 0.00585], [5.373761, 1.606067, 0.781026], [7.159171, 3.249798, 1.603856], [7.158941, 0.828768, 2.523929], [5.348364, 2.406385, 3.057402], [5.352252, 7.983459, 4.190492], [1.780304, 2.47608, 13.00315], [7.144868, 4.06539, 12.467222], [7.144633, 1.626916, 11.593472], [1.779844, 3.270292, 10.742925], [5.361113, 0.853686, 9.997381], [7.14826, 2.451434, 9.188726], [1.785702, 4.057192, 8.374473], [5.361309, 1.638299, 7.614194], [7.151144, 3.269213, 6.79297], [7.151786, 0.852524, 5.85125], [5.33925, 2.428081, 5.34247], [1.776282, 4.936667, 14.138538], [3.558199, 6.505284, 15.268411], [1.770127, 8.0927, 15.82363], [1.767657, 5.654671, 16.686413], [3.551446, 7.308337, 17.538824], [5.372372, 4.018138, -0.016797], [7.159944, 5.606051, 0.765527], [1.788048, 7.256165, 1.628141], [1.816917, 4.819791, 2.444031], [7.158679, 6.39114, 3.053116], [7.155112, 3.942778, 4.200162], [3.567319, 6.476594, 13.005556], [1.779766, 8.064021, 12.469607], [1.780857, 5.631321, 11.581761], [3.569697, 7.271319, 10.736851], [7.146331, 4.854137, 9.995037], [1.778886, 6.459213, 9.176748], [3.571963, 8.058227, 8.357889], [7.149647, 5.641044, 7.616098], [1.776909, 7.28009, 6.75991], [1.81101, 4.845632, 5.932229], [7.151543, 6.412378, 5.327738]]}}, {"cell": "Σ5(210) tilt boundary with one Tc", "site": "in place of one Cu, 0.2 Å from site 2, 11 neighbours at 2.51–2.75 Å and the next at 3.16, +1.4 µB", "energy_from_the_grain_eV": -0.323, "dft_version": "0.2.0", "k_mesh": [5, 4, 2], "energy_eV": -582318.3781280998, "stress_GPa": [[1.1719, -0.004, -0.0678], [-0.004, 1.6628, -0.3145], [-0.0678, -0.3145, 0.1316]], "total_site_moment_bohr_magnetons": 1.55, "start_made_by": "relaxation in the learned potential PET-OMat", "start_angstrom": {"symbols": ["Cu", "Cu", "Cu", "Cu", "Cu", "Cu", "Cu", "Cu", "Cu", "Cu", "Cu", "Cu", "Cu", "Cu", "Cu", "Cu", "Cu", "Cu", "Cu", "Cu", "Cu", "Cu", "Cu", "Cu", "Cu", "Cu", "Cu", "Cu", "Cu", "Cu", "Cu", "Cu", "Cu", "Cu", "Cu", "Cu", "Cu", "Cu", "Cu", "Cu", "Cu", "Cu", "Cu", "Cu", "Cu", "Cu", "Cu", "Cu", "Cu", "Cu", "Cu", "Cu", "Cu", "Cu", "Cu", "Cu", "Cu", "Cu", "Cu", "Cu", "Cu", "Cu", "Cu", "Cu", "Cu", "Cu", "Cu", "Cu", "Cu", "Cu", "Cu", "Cu", "Cu", "Cu", "Cu", "Cu", "Cu", "Cu", "Cu", "Cu", "Cu", "Cu", "Cu", "Cu", "Cu", "Cu", "Tc", "Cu"], "cell": [[7.1536, 0.0, 0.0], [0.0, 7.997968, 0.0], [1.758593, 0.866447, 18.300013]], "positions": [[3.564796, 0.938706, 14.141418], [5.345245, 2.443486, 15.278704], [3.557881, 4.030518, 15.809586], [3.556227, 1.585654, 16.702753], [5.342383, 3.229449, 17.548037], [7.161801, -0.063944, 0.016137], [1.79589, 1.513811, 0.786572], [3.575778, 3.158097, 1.626873], [3.576314, 0.713048, 2.498491], [1.794785, 2.285988, 3.069073], [1.790319, 7.892445, 4.198431], [5.356169, 2.536529, 13.012052], [3.566838, 4.125203, 12.465044], [3.569479, 1.694186, 11.583247], [5.358379, 3.338669, 10.737744], [1.781639, 0.926888, 9.992574], [3.567095, 2.533231, 9.174677], [5.359998, 4.136367, 8.354106], [1.783813, 1.714962, 7.610997], [3.575388, 3.349356, 6.750307], [3.572593, 0.923099, 5.870726], [1.785422, 2.473037, 5.327677], [5.350894, 4.936658, 14.143338], [7.133875, 6.440982, 15.284005], [5.346826, 8.028454, 15.806464], [5.342787, 5.586629, 16.706012], [7.133034, 7.229221, 17.556085], [1.796393, 3.943648, 0.029108], [3.578444, 5.52018, 0.795899], [5.372353, 7.158459, 1.652894], [5.370834, 4.718086, 2.466974], [3.583371, 6.289038, 3.089296], [3.62613, 3.907209, 4.171686], [7.146518, 6.53423, 13.017067], [5.356019, 8.121327, 12.462648], [5.357252, 5.690672, 11.586011], [7.1508, 7.333125, 10.743597], [3.566927, 4.9232, 9.982445], [5.359649, 6.524035, 9.182914], [7.158419, 8.135061, 8.366276], [3.569993, 5.716625, 7.59163], [5.361614, 7.38535, 6.816289], [5.362939, 4.887528, 5.85513], [3.669955, 6.554385, 5.338173], [7.137971, 0.939758, 14.140635], [1.770413, 2.442938, 15.275669], [7.135706, 4.028617, 15.805487], [7.134585, 1.583465, 16.699559], [1.769567, 3.229504, 17.546687], [3.585515, -0.063594, 0.016216], [5.373482, 1.513235, 0.779722], [7.168236, 3.157841, 1.626898], [7.165106, 0.713158, 2.499606], [5.370733, 2.316775, 3.04705], [5.366316, 8.0182, 4.180236], [1.779753, 2.538788, 13.007515], [7.144672, 4.124975, 12.465904], [7.144717, 1.694848, 11.583132], [1.78118, 3.342837, 10.72472], [5.358765, 0.92107, 9.992959], [7.151619, 2.533204, 9.174281], [1.78401, 4.144872, 8.30039], [5.360633, 1.729461, 7.623469], [7.147793, 3.348827, 6.750349], [7.152175, 0.922559, 5.870627], [5.362411, 2.466477, 5.328046], [1.775003, 4.937734, 14.140399], [3.558662, 6.443, 15.281184], [1.769914, 8.028112, 15.802864], [1.771157, 5.58731, 16.704871], [3.555635, 7.229961, 17.552999], [5.374085, 3.938712, 0.006155], [7.167899, 5.520173, 0.796511], [1.794829, 7.148167, 1.64435], [1.793914, 4.706806, 2.575394], [7.159545, 6.288438, 3.090485], [7.107242, 3.905887, 4.171395], [3.566161, 6.534717, 13.015109], [1.778635, 8.126507, 12.468218], [1.779974, 5.690915, 11.579923], [3.565533, 7.332927, 10.742584], [7.150341, 4.923364, 9.982635], [1.782712, 6.526192, 9.170845], [3.562094, 8.135321, 8.366274], [7.151356, 5.716261, 7.592092], [1.785279, 7.361096, 6.747088], [1.786985, 4.967839, 5.693089], [7.056615, 6.553503, 5.338907]]}, "relaxed_by_dft_angstrom": {"symbols": ["Cu", "Cu", "Cu", "Cu", "Cu", "Cu", "Cu", "Cu", "Cu", "Cu", "Cu", "Cu", "Cu", "Cu", "Cu", "Cu", "Cu", "Cu", "Cu", "Cu", "Cu", "Cu", "Cu", "Cu", "Cu", "Cu", "Cu", "Cu", "Cu", "Cu", "Cu", "Cu", "Cu", "Cu", "Cu", "Cu", "Cu", "Cu", "Cu", "Cu", "Cu", "Cu", "Cu", "Cu", "Cu", "Cu", "Cu", "Cu", "Cu", "Cu", "Cu", "Cu", "Cu", "Cu", "Cu", "Cu", "Cu", "Cu", "Cu", "Cu", "Cu", "Cu", "Cu", "Cu", "Cu", "Cu", "Cu", "Cu", "Cu", "Cu", "Cu", "Cu", "Cu", "Cu", "Cu", "Cu", "Cu", "Cu", "Cu", "Cu", "Cu", "Cu", "Cu", "Cu", "Cu", "Cu", "Tc", "Cu"], "cell": [[7.1536, 0.0, 0.0], [0.0, 7.997968, 0.0], [1.758593, 0.866447, 18.300013]], "positions": [[3.567179, 0.932367, 14.141978], [5.347313, 2.438722, 15.278367], [3.557541, 4.02764, 15.81601], [3.557507, 1.585413, 16.702207], [5.34215, 3.229842, 17.546147], [7.162523, -0.064471, 0.017365], [1.795913, 1.516077, 0.783475], [3.579643, 3.159001, 1.62292], [3.576523, 0.714818, 2.483488], [1.794105, 2.294005, 3.062841], [1.789409, 7.920358, 4.19855], [5.356383, 2.534136, 13.01423], [3.566009, 4.120569, 12.45353], [3.569134, 1.691962, 11.584595], [5.357844, 3.334511, 10.737482], [1.781537, 0.928065, 9.999081], [3.567934, 2.533642, 9.174834], [5.359818, 4.138139, 8.34696], [1.783397, 1.72116, 7.618325], [3.571355, 3.344715, 6.754551], [3.585846, 0.931794, 5.892234], [1.78442, 2.452122, 5.323033], [5.351805, 4.932444, 14.139552], [7.13499, 6.442752, 15.281064], [5.346368, 8.02597, 15.819852], [5.343601, 5.58724, 16.700223], [7.133992, 7.228999, 17.555315], [1.796913, 3.94432, 0.020488], [3.580794, 5.522547, 0.796255], [5.371428, 7.155658, 1.656956], [5.371002, 4.721804, 2.459845], [3.572117, 6.285426, 3.096259], [3.626522, 3.894527, 4.15614], [7.144564, 6.527132, 13.017193], [5.355355, 8.118806, 12.454762], [5.358151, 5.686097, 11.587277], [7.151665, 7.330652, 10.745648], [3.568082, 4.92194, 9.983892], [5.359636, 6.525677, 9.190378], [7.16107, 8.13308, 8.368988], [3.568472, 5.719527, 7.594244], [5.361814, 7.377632, 6.825904], [5.361794, 4.89307, 5.866798], [3.67803, 6.577208, 5.337865], [7.136563, 0.930317, 14.141922], [1.769401, 2.437559, 15.276701], [7.136211, 4.027656, 15.814631], [7.13424, 1.58298, 16.700428], [1.770349, 3.229405, 17.545548], [3.584965, -0.064698, 0.016083], [5.373049, 1.515923, 0.775767], [7.163789, 3.158738, 1.622025], [7.164611, 0.715605, 2.48401], [5.370656, 2.316687, 3.046808], [5.366279, 8.026041, 4.172801], [1.780092, 2.531316, 13.012348], [7.1465, 4.120414, 12.455642], [7.145372, 1.691888, 11.586433], [1.781798, 3.340536, 10.733158], [5.359048, 0.921528, 9.995459], [7.150788, 2.533725, 9.176382], [1.783961, 4.147621, 8.316662], [5.360817, 1.725471, 7.626309], [7.151453, 3.345631, 6.756373], [7.138771, 0.93053, 5.890221], [5.36338, 2.482232, 5.328777], [1.774754, 4.933967, 14.13761], [3.558746, 6.442841, 15.280142], [1.770916, 8.027235, 15.819948], [1.771071, 5.586851, 16.699275], [3.555429, 7.227372, 17.555652], [5.37353, 3.942025, 0.001094], [7.165211, 5.521721, 0.795502], [1.794981, 7.149421, 1.64814], [1.792717, 4.70604, 2.538529], [7.169549, 6.286325, 3.095456], [7.104558, 3.895483, 4.15623], [3.56869, 6.525862, 13.017078], [1.779886, 8.120079, 12.465364], [1.779476, 5.692963, 11.580214], [3.564492, 7.329874, 10.745784], [7.149173, 4.921209, 9.982612], [1.782736, 6.527953, 9.170656], [3.55953, 8.133501, 8.370078], [7.153277, 5.719089, 7.593265], [1.784973, 7.376108, 6.741578], [1.787137, 4.968654, 5.688647], [7.047614, 6.574872, 5.337252]]}}, {"cell": "Σ5(210) tilt boundary with one Tc", "site": "in place of one Cu, 0.0 Å from site 5, with like sites only 2.50 Å apart, 12 neighbours at 2.47–2.62 Å and the next at 3.52, +0.2 µB", "energy_from_the_grain_eV": -0.208, "dft_version": "0.2.0", "k_mesh": [5, 4, 2], "energy_eV": -582318.2566213582, "stress_GPa": [[1.1073, -0.0083, -0.055], [-0.0083, 1.6989, 0.1871], [-0.055, 0.1871, -0.2351]], "total_site_moment_bohr_magnetons": 0.25, "start_made_by": "relaxation in the learned potential PET-OMat", "start_angstrom": {"symbols": ["Cu", "Cu", "Cu", "Cu", "Cu", "Cu", "Cu", "Cu", "Cu", "Cu", "Cu", "Cu", "Cu", "Cu", "Cu", "Cu", "Cu", "Cu", "Cu", "Cu", "Cu", "Cu", "Cu", "Cu", "Cu", "Cu", "Cu", "Cu", "Cu", "Cu", "Cu", "Cu", "Cu", "Cu", "Cu", "Cu", "Cu", "Cu", "Cu", "Cu", "Cu", "Cu", "Cu", "Cu", "Cu", "Cu", "Cu", "Cu", "Tc", "Cu", "Cu", "Cu", "Cu", "Cu", "Cu", "Cu", "Cu", "Cu", "Cu", "Cu", "Cu", "Cu", "Cu", "Cu", "Cu", "Cu", "Cu", "Cu", "Cu", "Cu", "Cu", "Cu", "Cu", "Cu", "Cu", "Cu", "Cu", "Cu", "Cu", "Cu", "Cu", "Cu", "Cu", "Cu", "Cu", "Cu", "Cu", "Cu"], "cell": [[7.1536, 0.0, 0.0], [0.0, 7.997968, 0.0], [1.758593, 0.866447, 18.300013]], "positions": [[3.568968, 0.94168, 14.125632], [5.346253, 2.511132, 15.264259], [3.560032, 4.102312, 15.803396], [3.566027, 1.647098, 16.689019], [5.345825, 3.304316, 17.546343], [7.162411, -0.010416, 0.030015], [1.821442, 1.585898, 0.808171], [3.584433, 3.246242, 1.65479], [3.583075, 0.789181, 2.528094], [1.805821, 2.383217, 3.079014], [1.78716, 7.960909, 4.19885], [5.35548, 2.491006, 12.997729], [3.56533, 4.074767, 12.461571], [3.575001, 1.63812, 11.566362], [5.357846, 3.279846, 10.727533], [1.781391, 0.859619, 9.985386], [3.571403, 2.461714, 9.164124], [5.359294, 4.064107, 8.347543], [1.783696, 1.643504, 7.604331], [3.573611, 3.28345, 6.760498], [3.573778, 0.850117, 5.858599], [1.781203, 2.437703, 5.341238], [5.350658, 4.948324, 14.130977], [7.133494, 6.516435, 15.264299], [5.345771, 8.092013, 15.802524], [5.345297, 5.662109, 16.695538], [7.127965, 7.298, 17.546675], [1.819838, 4.028736, 0.037848], [3.585077, 5.605637, 0.80154], [5.373295, 7.230126, 1.642738], [5.367176, 4.801557, 2.546893], [3.583161, 6.387755, 3.0736], [3.578497, 3.960087, 4.212015], [7.142988, 6.482921, 12.997788], [5.354703, 8.072343, 12.46148], [5.356733, 5.639462, 11.568633], [7.147392, 7.277533, 10.728696], [3.571314, 4.86041, 9.980386], [5.359616, 6.461996, 9.162941], [7.148863, 8.062772, 8.346595], [3.572981, 5.644691, 7.60232], [5.36215, 7.28513, 6.757901], [5.362384, 4.849467, 5.864126], [3.573902, 6.438608, 5.337422], [7.13385, 0.940602, 14.125843], [1.769466, 2.493797, 15.219377], [7.133554, 4.103163, 15.802126], [7.125676, 1.644996, 16.687347], [1.767632, 3.297763, 17.5474], [3.585843, 0.00594, 0.015236], [5.349461, 1.584987, 0.808268], [7.161119, 3.245697, 1.678904], [7.160402, 0.802757, 2.523826], [5.361716, 2.382752, 3.078593], [5.371273, 7.959544, 4.197994], [1.779128, 2.478405, 12.958717], [7.145233, 4.074678, 12.462662], [7.137814, 1.637739, 11.567514], [1.780801, 3.284795, 10.71085], [5.357925, 0.857819, 9.979193], [7.146433, 2.460982, 9.166378], [1.78403, 4.066446, 8.341006], [5.360442, 1.64395, 7.603474], [7.149225, 3.284525, 6.765787], [7.151958, 0.847302, 5.861303], [5.366591, 2.436977, 5.340663], [1.774561, 4.94717, 14.130113], [3.558671, 6.514289, 15.263934], [1.771127, 8.099423, 15.805869], [1.76864, 5.689133, 16.695487], [3.561372, 7.298126, 17.546114], [5.351821, 4.029439, 0.038447], [7.162811, 5.57825, 0.794141], [1.795209, 7.230286, 1.641962], [1.799008, 4.801431, 2.545329], [7.160772, 6.387213, 3.064635], [7.156022, 3.96495, 4.209268], [3.567802, 6.482626, 12.997434], [1.778549, 8.072747, 12.473098], [1.779115, 5.637856, 11.57281], [3.567786, 7.277018, 10.728304], [7.144861, 4.860222, 9.97941], [1.781771, 6.459982, 9.165823], [3.570672, 8.062484, 8.346013], [7.147732, 5.644725, 7.599927], [1.783965, 7.2837, 6.759783], [1.786774, 4.849825, 5.863267], [7.150851, 6.435536, 5.33265]]}, "relaxed_by_dft_angstrom": {"symbols": ["Cu", "Cu", "Cu", "Cu", "Cu", "Cu", "Cu", "Cu", "Cu", "Cu", "Cu", "Cu", "Cu", "Cu", "Cu", "Cu", "Cu", "Cu", "Cu", "Cu", "Cu", "Cu", "Cu", "Cu", "Cu", "Cu", "Cu", "Cu", "Cu", "Cu", "Cu", "Cu", "Cu", "Cu", "Cu", "Cu", "Cu", "Cu", "Cu", "Cu", "Cu", "Cu", "Cu", "Cu", "Cu", "Cu", "Cu", "Cu", "Tc", "Cu", "Cu", "Cu", "Cu", "Cu", "Cu", "Cu", "Cu", "Cu", "Cu", "Cu", "Cu", "Cu", "Cu", "Cu", "Cu", "Cu", "Cu", "Cu", "Cu", "Cu", "Cu", "Cu", "Cu", "Cu", "Cu", "Cu", "Cu", "Cu", "Cu", "Cu", "Cu", "Cu", "Cu", "Cu", "Cu", "Cu", "Cu", "Cu"], "cell": [[7.1536, 0.0, 0.0], [0.0, 7.997968, 0.0], [1.758593, 0.866447, 18.300013]], "positions": [[3.567145, 0.939733, 14.127914], [5.346757, 2.508576, 15.265907], [3.558694, 4.096269, 15.805809], [3.568616, 1.639989, 16.687159], [5.345327, 3.301027, 17.5484], [7.16302, -0.017314, 0.035576], [1.822708, 1.588343, 0.812338], [3.584227, 3.248903, 1.653774], [3.582498, 0.795662, 2.531921], [1.803863, 2.393932, 3.075407], [1.783667, 7.966938, 4.204378], [5.357223, 2.488743, 13.000366], [3.567314, 4.076792, 12.450091], [3.574836, 1.640655, 11.569402], [5.357468, 3.280878, 10.727976], [1.782008, 0.859598, 9.984898], [3.571775, 2.460553, 9.164363], [5.35891, 4.061142, 8.343203], [1.783094, 1.64309, 7.603844], [3.572663, 3.280946, 6.757341], [3.574265, 0.849227, 5.873522], [1.782286, 2.433812, 5.334712], [5.352055, 4.94877, 14.123124], [7.138879, 6.503054, 15.264], [5.346574, 8.080005, 15.808571], [5.346316, 5.651431, 16.69318], [7.123522, 7.296426, 17.546348], [1.821334, 4.031137, 0.038575], [3.585338, 5.611458, 0.801563], [5.371528, 7.238102, 1.64566], [5.369489, 4.808413, 2.533397], [3.583563, 6.390187, 3.074502], [3.577611, 3.967294, 4.207748], [7.143051, 6.487752, 12.998887], [5.354282, 8.075201, 12.451439], [5.356013, 5.646081, 11.569286], [7.14975, 7.276694, 10.725953], [3.571982, 4.861217, 9.97812], [5.359747, 6.462408, 9.160553], [7.14871, 8.06097, 8.343827], [3.573295, 5.645177, 7.600318], [5.3638, 7.283201, 6.755362], [5.361012, 4.847859, 5.873255], [3.573041, 6.441127, 5.336513], [7.135863, 0.936303, 14.12925], [1.770392, 2.485884, 15.213166], [7.134852, 4.096166, 15.802925], [7.123152, 1.639931, 16.687431], [1.767498, 3.290487, 17.546337], [3.585791, 0.011973, 0.015521], [5.348381, 1.588108, 0.812543], [7.160511, 3.249944, 1.681565], [7.160884, 0.808554, 2.522077], [5.363208, 2.392009, 3.075977], [5.372815, 7.966339, 4.201583], [1.777511, 2.479688, 12.957799], [7.143514, 4.076939, 12.446365], [7.138415, 1.636887, 11.571375], [1.7811, 3.284275, 10.708868], [5.357569, 0.85876, 9.982334], [7.146165, 2.459182, 9.170178], [1.784102, 4.063628, 8.339067], [5.360748, 1.642906, 7.603515], [7.150175, 3.278797, 6.766359], [7.150879, 0.848278, 5.868684], [5.366026, 2.436056, 5.335372], [1.773436, 4.945644, 14.119088], [3.553767, 6.502833, 15.2662], [1.770549, 8.094599, 15.827444], [1.767986, 5.689404, 16.702032], [3.566074, 7.295827, 17.548892], [5.349337, 4.031271, 0.039465], [7.16095, 5.580087, 0.79577], [1.79724, 7.238956, 1.646714], [1.796441, 4.809808, 2.529844], [7.160453, 6.393408, 3.065942], [7.156498, 3.970739, 4.214299], [3.56853, 6.488312, 13.001429], [1.779614, 8.073502, 12.464206], [1.780325, 5.63793, 11.577085], [3.565598, 7.276301, 10.727089], [7.14428, 4.860776, 9.977181], [1.781754, 6.456919, 9.164682], [3.571162, 8.060121, 8.344374], [7.147563, 5.641806, 7.597835], [1.782478, 7.281405, 6.760378], [1.787374, 4.847196, 5.873562], [7.151982, 6.434284, 5.331425]]}}, {"cell": "clean Σ9(221) tilt boundary", "dft_version": "0.2.0", "k_mesh": [4, 4, 2], "energy_eV": -636592.3994712739, "stress_GPa": [[0.9708, -0.0, -0.0], [-0.0, -0.3315, -0.0619], [-0.0, -0.0619, -0.0917]], "total_site_moment_bohr_magnetons": 0.0, "start_made_by": "relaxation in the learned potential PET-OMat", "start_angstrom": {"symbols": ["Cu", "Cu", "Cu", "Cu", "Cu", "Cu", "Cu", "Cu", "Cu", "Cu", "Cu", "Cu", "Cu", "Cu", "Cu", "Cu", "Cu", "Cu", "Cu", "Cu", "Cu", "Cu", "Cu", "Cu", "Cu", "Cu", "Cu", "Cu", "Cu", "Cu", "Cu", "Cu", "Cu", "Cu", "Cu", "Cu", "Cu", "Cu", "Cu", "Cu", "Cu", "Cu", "Cu", "Cu", "Cu", "Cu", "Cu", "Cu", "Cu", "Cu", "Cu", "Cu", "Cu", "Cu", "Cu", "Cu", "Cu", "Cu", "Cu", "Cu", "Cu", "Cu", "Cu", "Cu", "Cu", "Cu", "Cu", "Cu", "Cu", "Cu", "Cu", "Cu", "Cu", "Cu", "Cu", "Cu", "Cu", "Cu", "Cu", "Cu", "Cu", "Cu", "Cu", "Cu", "Cu", "Cu", "Cu", "Cu", "Cu", "Cu", "Cu", "Cu", "Cu", "Cu", "Cu", "Cu"], "cell": [[7.587539, -0.0, -0.0], [-0.0, 7.587539, -0.0], [-0.0, 2.402721, 19.598203]], "positions": [[5.68812, 9.375625, 15.15162], [6.95271, 3.921961, 15.783178], [5.68812, 6.052104, 16.300645], [6.95271, 8.132839, 16.919518], [5.68812, 2.650113, 17.546011], [6.95271, 4.77967, 18.116128], [5.68812, 6.873918, 18.711357], [6.95271, 8.972831, 19.317715], [0.629761, 1.107482, 0.306869], [1.894351, 3.206395, 0.913228], [0.629761, 5.300643, 1.508456], [1.894351, 7.430201, 2.078573], [0.629761, 1.947474, 2.705067], [1.894351, 4.02821, 3.323939], [0.629761, 6.158352, 3.841406], [1.894351, 0.704688, 4.472964], [6.95271, 7.332763, 14.467547], [6.95271, 3.095107, 13.490438], [5.68812, 5.159107, 13.942937], [0.629761, 6.926762, 12.363475], [6.95271, 8.973816, 11.868933], [0.629761, 3.618457, 11.425226], [6.95271, 5.651525, 10.679329], [0.629761, 7.741264, 10.023437], [6.95271, 2.33905, 9.601147], [0.629761, 4.428788, 8.945255], [6.95271, 6.461857, 8.199358], [0.629761, 1.106497, 7.755652], [6.95271, 3.153552, 7.26111], [1.894351, 4.921206, 5.681647], [0.629761, 6.985206, 6.134146], [0.629761, 2.74755, 5.157038], [0.629761, 9.375625, 15.15162], [1.894351, 3.921961, 15.783178], [0.629761, 6.052104, 16.300645], [1.894351, 8.132839, 16.919518], [0.629761, 2.650113, 17.546011], [1.894351, 4.77967, 18.116128], [0.629761, 6.873918, 18.711357], [1.894351, 8.972831, 19.317715], [3.15894, 1.107482, 0.306869], [4.42353, 3.206395, 0.913228], [3.15894, 5.300643, 1.508456], [4.42353, 7.430201, 2.078573], [3.15894, 1.947474, 2.705067], [4.42353, 4.02821, 3.323939], [3.15894, 6.158352, 3.841406], [4.42353, 0.704688, 4.472964], [1.894351, 7.332763, 14.467547], [1.894351, 3.095107, 13.490438], [0.629761, 5.159107, 13.942937], [3.15894, 6.926762, 12.363475], [1.894351, 8.973816, 11.868933], [3.15894, 3.618457, 11.425226], [1.894351, 5.651525, 10.679329], [3.15894, 7.741264, 10.023437], [1.894351, 2.33905, 9.601147], [3.15894, 4.428788, 8.945255], [1.894351, 6.461857, 8.199358], [3.15894, 1.106497, 7.755652], [1.894351, 3.153552, 7.26111], [4.42353, 4.921206, 5.681647], [3.15894, 6.985206, 6.134146], [3.15894, 2.74755, 5.157038], [3.15894, 9.375625, 15.15162], [4.42353, 3.921961, 15.783178], [3.15894, 6.052104, 16.300645], [4.42353, 8.132839, 16.919518], [3.15894, 2.650113, 17.546011], [4.42353, 4.77967, 18.116128], [3.15894, 6.873918, 18.711357], [4.42353, 8.972831, 19.317715], [5.68812, 1.107482, 0.306869], [6.95271, 3.206395, 0.913228], [5.68812, 5.300643, 1.508456], [6.95271, 7.430201, 2.078573], [5.68812, 1.947474, 2.705067], [6.95271, 4.02821, 3.323939], [5.68812, 6.158352, 3.841406], [6.95271, 0.704688, 4.472964], [4.42353, 7.332763, 14.467547], [4.42353, 3.095107, 13.490438], [3.15894, 5.159107, 13.942937], [5.68812, 6.926762, 12.363475], [4.42353, 8.973816, 11.868933], [5.68812, 3.618457, 11.425226], [4.42353, 5.651525, 10.679329], [5.68812, 7.741264, 10.023437], [4.42353, 2.33905, 9.601147], [5.68812, 4.428788, 8.945255], [4.42353, 6.461857, 8.199358], [5.68812, 1.106497, 7.755652], [4.42353, 3.153552, 7.26111], [6.95271, 4.921206, 5.681647], [5.68812, 6.985206, 6.134146], [5.68812, 2.74755, 5.157038]]}, "relaxed_by_dft_angstrom": {"symbols": ["Cu", "Cu", "Cu", "Cu", "Cu", "Cu", "Cu", "Cu", "Cu", "Cu", "Cu", "Cu", "Cu", "Cu", "Cu", "Cu", "Cu", "Cu", "Cu", "Cu", "Cu", "Cu", "Cu", "Cu", "Cu", "Cu", "Cu", "Cu", "Cu", "Cu", "Cu", "Cu", "Cu", "Cu", "Cu", "Cu", "Cu", "Cu", "Cu", "Cu", "Cu", "Cu", "Cu", "Cu", "Cu", "Cu", "Cu", "Cu", "Cu", "Cu", "Cu", "Cu", "Cu", "Cu", "Cu", "Cu", "Cu", "Cu", "Cu", "Cu", "Cu", "Cu", "Cu", "Cu", "Cu", "Cu", "Cu", "Cu", "Cu", "Cu", "Cu", "Cu", "Cu", "Cu", "Cu", "Cu", "Cu", "Cu", "Cu", "Cu", "Cu", "Cu", "Cu", "Cu", "Cu", "Cu", "Cu", "Cu", "Cu", "Cu", "Cu", "Cu", "Cu", "Cu", "Cu", "Cu"], "cell": [[7.587539, 0.0, 0.0], [0.0, 7.587539, 0.0], [0.0, 2.402721, 19.598203]], "positions": [[5.68812, 9.375625, 15.15162], [6.95271, 3.921961, 15.783178], [5.68812, 6.052104, 16.300645], [6.95271, 8.132839, 16.919518], [5.68812, 2.650113, 17.546011], [6.95271, 4.77967, 18.116128], [5.68812, 6.873918, 18.711357], [6.95271, 8.972831, 19.317715], [0.629761, 1.107482, 0.306869], [1.894351, 3.206395, 0.913228], [0.629761, 5.300643, 1.508456], [1.894351, 7.430201, 2.078573], [0.629761, 1.947474, 2.705067], [1.894351, 4.02821, 3.323939], [0.629761, 6.158352, 3.841406], [1.894351, 0.704688, 4.472964], [6.95271, 7.332763, 14.467547], [6.95271, 3.095107, 13.490438], [5.68812, 5.159107, 13.942937], [0.629761, 6.926762, 12.363475], [6.95271, 8.973816, 11.868933], [0.629761, 3.618457, 11.425226], [6.95271, 5.651525, 10.679329], [0.629761, 7.741264, 10.023437], [6.95271, 2.33905, 9.601147], [0.629761, 4.428788, 8.945255], [6.95271, 6.461857, 8.199358], [0.629761, 1.106497, 7.755652], [6.95271, 3.153552, 7.26111], [1.894351, 4.921206, 5.681647], [0.629761, 6.985206, 6.134146], [0.629761, 2.74755, 5.157038], [0.629761, 9.375625, 15.15162], [1.894351, 3.921961, 15.783178], [0.629761, 6.052104, 16.300645], [1.894351, 8.132839, 16.919518], [0.629761, 2.650113, 17.546011], [1.894351, 4.77967, 18.116128], [0.629761, 6.873918, 18.711357], [1.894351, 8.972831, 19.317715], [3.15894, 1.107482, 0.306869], [4.42353, 3.206395, 0.913228], [3.15894, 5.300643, 1.508456], [4.42353, 7.430201, 2.078573], [3.15894, 1.947474, 2.705067], [4.42353, 4.02821, 3.323939], [3.15894, 6.158352, 3.841406], [4.42353, 0.704688, 4.472964], [1.894351, 7.332763, 14.467547], [1.894351, 3.095107, 13.490438], [0.629761, 5.159107, 13.942937], [3.15894, 6.926762, 12.363475], [1.894351, 8.973816, 11.868933], [3.15894, 3.618457, 11.425226], [1.894351, 5.651525, 10.679329], [3.15894, 7.741264, 10.023437], [1.894351, 2.33905, 9.601147], [3.15894, 4.428788, 8.945255], [1.894351, 6.461857, 8.199358], [3.15894, 1.106497, 7.755652], [1.894351, 3.153552, 7.26111], [4.42353, 4.921206, 5.681647], [3.15894, 6.985206, 6.134146], [3.15894, 2.74755, 5.157038], [3.15894, 9.375625, 15.15162], [4.42353, 3.921961, 15.783178], [3.15894, 6.052104, 16.300645], [4.42353, 8.132839, 16.919518], [3.15894, 2.650113, 17.546011], [4.42353, 4.77967, 18.116128], [3.15894, 6.873918, 18.711357], [4.42353, 8.972831, 19.317715], [5.68812, 1.107482, 0.306869], [6.95271, 3.206395, 0.913228], [5.68812, 5.300643, 1.508456], [6.95271, 7.430201, 2.078573], [5.68812, 1.947474, 2.705067], [6.95271, 4.02821, 3.323939], [5.68812, 6.158352, 3.841406], [6.95271, 0.704688, 4.472964], [4.42353, 7.332763, 14.467547], [4.42353, 3.095107, 13.490438], [3.15894, 5.159107, 13.942937], [5.68812, 6.926762, 12.363475], [4.42353, 8.973816, 11.868933], [5.68812, 3.618457, 11.425226], [4.42353, 5.651525, 10.679329], [5.68812, 7.741264, 10.023437], [4.42353, 2.33905, 9.601147], [5.68812, 4.428788, 8.945255], [4.42353, 6.461857, 8.199358], [5.68812, 1.106497, 7.755652], [4.42353, 3.153552, 7.26111], [6.95271, 4.921206, 5.681647], [5.68812, 6.985206, 6.134146], [5.68812, 2.74755, 5.157038]]}}, {"cell": "Σ9(221) tilt boundary with one Tc", "site": "in place of one Cu, 0.3 Å from site 3, with like sites only 2.53 Å apart, 11 neighbours at 2.41–2.80 Å and the next at 3.28, +1.3 µB", "energy_from_the_grain_eV": -0.058, "dft_version": "0.2.0", "k_mesh": [4, 4, 2], "energy_eV": -635369.2851670372, "stress_GPa": [[0.4435, -0.0, -0.0], [-0.0, -0.8543, -0.2208], [-0.0, -0.2208, -0.5726]], "total_site_moment_bohr_magnetons": 1.64, "start_made_by": "relaxation in the learned potential PET-OMat", "start_angstrom": {"symbols": ["Cu", "Cu", "Cu", "Cu", "Cu", "Cu", "Cu", "Cu", "Cu", "Cu", "Cu", "Cu", "Cu", "Cu", "Cu", "Cu", "Cu", "Cu", "Cu", "Cu", "Cu", "Cu", "Cu", "Cu", "Cu", "Cu", "Cu", "Cu", "Cu", "Cu", "Cu", "Cu", "Cu", "Cu", "Cu", "Cu", "Cu", "Cu", "Cu", "Cu", "Cu", "Cu", "Cu", "Cu", "Cu", "Cu", "Cu", "Cu", "Cu", "Cu", "Cu", "Cu", "Cu", "Cu", "Cu", "Cu", "Cu", "Cu", "Cu", "Cu", "Cu", "Cu", "Cu", "Cu", "Cu", "Cu", "Cu", "Cu", "Cu", "Cu", "Cu", "Cu", "Cu", "Cu", "Cu", "Cu", "Cu", "Cu", "Cu", "Cu", "Cu", "Cu", "Cu", "Cu", "Tc", "Cu", "Cu", "Cu", "Cu", "Cu", "Cu", "Cu", "Cu", "Cu", "Cu", "Cu"], "cell": [[7.587539, 0.0, 0.0], [0.0, 7.587539, 0.0], [0.0, 2.402721, 19.598203]], "positions": [[5.672451, 9.404472, 15.112879], [6.956886, 3.931677, 15.805226], [5.689358, 6.096895, 16.33809], [6.95161, 8.173439, 16.905755], [5.689804, 2.669201, 17.553293], [6.955907, 4.805205, 18.126871], [5.690282, 6.90808, 18.719598], [6.954426, 8.995701, 19.32309], [0.630705, 1.127689, 0.316365], [1.894573, 3.230695, 0.913886], [0.630705, 5.322273, 1.509006], [1.89491, 7.446105, 2.088397], [0.630705, 1.965832, 2.702908], [1.894711, 4.051639, 3.320999], [0.630705, 6.167227, 3.849423], [1.895285, 0.71978, 4.475771], [6.962621, 7.380121, 14.439174], [6.942744, 3.122699, 13.473091], [5.715246, 5.20397, 14.059096], [0.630705, 6.839049, 12.331109], [6.972522, 8.926273, 11.901904], [0.630705, 3.597587, 11.411271], [6.959808, 5.604036, 10.610158], [0.630705, 7.714288, 10.02354], [6.95536, 2.315094, 9.617592], [0.630705, 4.382999, 8.884556], [6.95039, 6.437994, 8.190018], [0.630705, 1.07561, 7.782292], [6.949513, 3.091128, 7.234275], [1.895175, 4.923329, 5.708338], [0.630705, 6.992413, 6.128678], [0.630705, 2.768862, 5.131175], [0.630705, 9.419074, 15.147033], [1.892062, 3.931677, 15.805226], [0.630705, 6.089846, 16.300293], [1.897338, 8.173439, 16.905755], [0.630705, 2.672465, 17.560436], [1.893041, 4.805205, 18.126871], [0.630705, 6.905196, 18.705528], [1.894522, 8.995701, 19.32309], [3.158173, 1.126796, 0.31783], [4.424474, 3.233465, 0.923689], [3.159558, 5.324631, 1.514571], [4.424474, 7.44657, 2.089525], [3.159449, 1.966274, 2.703892], [4.424474, 4.053111, 3.326565], [3.159227, 6.169803, 3.85502], [4.424474, 0.719888, 4.474736], [1.886328, 7.380121, 14.439174], [1.906204, 3.122699, 13.473091], [0.630705, 5.16197, 13.980849], [3.126726, 6.798037, 12.345422], [1.876426, 8.926273, 11.901904], [3.15968, 3.596159, 11.412051], [1.889141, 5.604036, 10.610158], [3.163752, 7.728293, 10.064058], [1.893588, 2.315094, 9.617592], [3.164793, 4.379725, 8.896705], [1.898558, 6.437994, 8.190018], [3.158763, 1.071926, 7.797142], [1.899435, 3.091128, 7.234275], [4.424474, 4.923649, 5.714203], [3.161233, 6.997885, 6.136134], [3.160294, 2.769927, 5.129816], [3.176498, 9.404472, 15.112879], [4.424474, 3.959996, 15.842772], [3.15959, 6.096895, 16.33809], [4.424474, 8.169571, 16.909668], [3.159144, 2.669201, 17.553293], [4.424474, 4.807149, 18.151969], [3.158666, 6.90808, 18.719598], [4.424474, 8.998022, 19.324623], [5.690775, 1.126796, 0.31783], [6.954375, 3.230695, 0.913886], [5.689391, 5.324631, 1.514571], [6.954039, 7.446105, 2.088397], [5.6895, 1.966274, 2.703892], [6.954238, 4.051639, 3.320999], [5.689721, 6.169803, 3.85502], [6.953663, 0.71978, 4.475771], [4.424474, 7.362932, 14.422195], [4.424474, 3.259644, 13.530388], [3.133703, 5.20397, 14.059096], [5.722223, 6.798037, 12.345422], [4.424474, 8.926015, 12.083738], [5.689269, 3.596159, 11.412051], [4.424474, 5.613101, 10.622205], [5.685197, 7.728293, 10.064058], [4.424474, 2.293145, 9.649981], [5.684155, 4.379725, 8.896705], [4.424474, 6.441534, 8.197837], [5.690186, 1.071926, 7.797142], [4.424474, 3.084952, 7.239992], [6.953773, 4.923329, 5.708338], [5.687716, 6.997885, 6.136134], [5.688655, 2.769927, 5.129816]]}, "relaxed_by_dft_angstrom": {"symbols": ["Cu", "Cu", "Cu", "Cu", "Cu", "Cu", "Cu", "Cu", "Cu", "Cu", "Cu", "Cu", "Cu", "Cu", "Cu", "Cu", "Cu", "Cu", "Cu", "Cu", "Cu", "Cu", "Cu", "Cu", "Cu", "Cu", "Cu", "Cu", "Cu", "Cu", "Cu", "Cu", "Cu", "Cu", "Cu", "Cu", "Cu", "Cu", "Cu", "Cu", "Cu", "Cu", "Cu", "Cu", "Cu", "Cu", "Cu", "Cu", "Cu", "Cu", "Cu", "Cu", "Cu", "Cu", "Cu", "Cu", "Cu", "Cu", "Cu", "Cu", "Cu", "Cu", "Cu", "Cu", "Cu", "Cu", "Cu", "Cu", "Cu", "Cu", "Cu", "Cu", "Cu", "Cu", "Cu", "Cu", "Cu", "Cu", "Cu", "Cu", "Cu", "Cu", "Cu", "Cu", "Tc", "Cu", "Cu", "Cu", "Cu", "Cu", "Cu", "Cu", "Cu", "Cu", "Cu", "Cu"], "cell": [[7.587539, 0.0, 0.0], [0.0, 7.587539, 0.0], [0.0, 2.402721, 19.598203]], "positions": [[5.671774, 9.414691, 15.119817], [6.956294, 3.934654, 15.804369], [5.690503, 6.101625, 16.342593], [6.953222, 8.180362, 16.906695], [5.690316, 2.674161, 17.554398], [6.956536, 4.809825, 18.128392], [5.690461, 6.912933, 18.718376], [6.954463, 8.99977, 19.324864], [0.630705, 1.128484, 0.311104], [1.894941, 3.231002, 0.914672], [0.630705, 5.323181, 1.505696], [1.894144, 7.446426, 2.089238], [0.630705, 1.962623, 2.69913], [1.893676, 4.052965, 3.316673], [0.630705, 6.166801, 3.848895], [1.895401, 0.71521, 4.472736], [6.962461, 7.386793, 14.446694], [6.941164, 3.127353, 13.467213], [5.719375, 5.213599, 14.071155], [0.630705, 6.835082, 12.331267], [6.983227, 8.926417, 11.888296], [0.630705, 3.592797, 11.397188], [6.961911, 5.602655, 10.604335], [0.630705, 7.713524, 10.022565], [6.953918, 2.306685, 9.609999], [0.630705, 4.373914, 8.883386], [6.951884, 6.43095, 8.193498], [0.630705, 1.066382, 7.783008], [6.950052, 3.082063, 7.229135], [1.893882, 4.917355, 5.699133], [0.630705, 6.983669, 6.129302], [0.630705, 2.769158, 5.119822], [0.630705, 9.42886, 15.144895], [1.892655, 3.934654, 15.804369], [0.630705, 6.093292, 16.299004], [1.895726, 8.180362, 16.906695], [0.630705, 2.675989, 17.556767], [1.892413, 4.809825, 18.128392], [0.630705, 6.90786, 18.706084], [1.894486, 8.99977, 19.324864], [3.157792, 1.127526, 0.317947], [4.424474, 3.234997, 0.925179], [3.159767, 5.325642, 1.512594], [4.424474, 7.447267, 2.091781], [3.159533, 1.963764, 2.703934], [4.424474, 4.054288, 3.322161], [3.158867, 6.169835, 3.857343], [4.424474, 0.715431, 4.474841], [1.886487, 7.386793, 14.446694], [1.907784, 3.127353, 13.467213], [0.630705, 5.16879, 13.990043], [3.115883, 6.788297, 12.346097], [1.865722, 8.926417, 11.888296], [3.157059, 3.601318, 11.402675], [1.887038, 5.602655, 10.604335], [3.164957, 7.715436, 10.065643], [1.895031, 2.306685, 9.609999], [3.164882, 4.370497, 8.89789], [1.897065, 6.43095, 8.193498], [3.160523, 1.062606, 7.809739], [1.898896, 3.082063, 7.229135], [4.424474, 4.917583, 5.701808], [3.161506, 6.992731, 6.139517], [3.160942, 2.773304, 5.119134], [3.177175, 9.414691, 15.119817], [4.424474, 3.969226, 15.851612], [3.158445, 6.101625, 16.342593], [4.424474, 8.175865, 16.910438], [3.158632, 2.674161, 17.554398], [4.424474, 4.811963, 18.158709], [3.158488, 6.912933, 18.718376], [4.424474, 9.002013, 19.325098], [5.691156, 1.127526, 0.317947], [6.954007, 3.231002, 0.914672], [5.689182, 5.325642, 1.512594], [6.954804, 7.446426, 2.089238], [5.689416, 1.963764, 2.703934], [6.955273, 4.052965, 3.316673], [5.690082, 6.169835, 3.857343], [6.953548, 0.71521, 4.472736], [4.424474, 7.359149, 14.434605], [4.424474, 3.289235, 13.546383], [3.129574, 5.213599, 14.071155], [5.733066, 6.788297, 12.346097], [4.424474, 8.934016, 12.119994], [5.69189, 3.601318, 11.402675], [4.424474, 5.604856, 10.622433], [5.683992, 7.715436, 10.065643], [4.424474, 2.290923, 9.645659], [5.684066, 4.370497, 8.89789], [4.424474, 6.438234, 8.204956], [5.688426, 1.062606, 7.809739], [4.424474, 3.076748, 7.235431], [6.955067, 4.917355, 5.699133], [5.687442, 6.992731, 6.139517], [5.688007, 2.773304, 5.119134]]}}, {"cell": "Σ9(221) tilt boundary with one Tc", "site": "in place of one Cu, 0.0 Å from site 11, with like sites only 2.51 Å apart, 12 neighbours at 2.55–2.60 Å and the next at 3.49, +1.0 µB", "energy_from_the_grain_eV": -0.049, "dft_version": "0.2.0", "k_mesh": [4, 4, 2], "energy_eV": -635369.2747583091, "stress_GPa": [[0.2932, -0.0, -0.0], [-0.0, -0.8454, -0.1528], [-0.0, -0.1528, -0.6252]], "total_site_moment_bohr_magnetons": 1.2, "start_made_by": "relaxation in the learned potential PET-OMat", "start_angstrom": {"symbols": ["Cu", "Cu", "Cu", "Cu", "Cu", "Cu", "Cu", "Cu", "Cu", "Cu", "Cu", "Cu", "Cu", "Cu", "Cu", "Cu", "Cu", "Cu", "Cu", "Cu", "Cu", "Cu", "Cu", "Cu", "Cu", "Cu", "Cu", "Cu", "Cu", "Cu", "Cu", "Cu", "Cu", "Cu", "Tc", "Cu", "Cu", "Cu", "Cu", "Cu", "Cu", "Cu", "Cu", "Cu", "Cu", "Cu", "Cu", "Cu", "Cu", "Cu", "Cu", "Cu", "Cu", "Cu", "Cu", "Cu", "Cu", "Cu", "Cu", "Cu", "Cu", "Cu", "Cu", "Cu", "Cu", "Cu", "Cu", "Cu", "Cu", "Cu", "Cu", "Cu", "Cu", "Cu", "Cu", "Cu", "Cu", "Cu", "Cu", "Cu", "Cu", "Cu", "Cu", "Cu", "Cu", "Cu", "Cu", "Cu", "Cu", "Cu", "Cu", "Cu", "Cu", "Cu", "Cu", "Cu"], "cell": [[7.587539, 0.0, 0.0], [0.0, 7.587539, 0.0], [0.0, 2.402721, 19.598203]], "positions": [[5.678765, 9.377732, 15.164993], [6.944721, 3.904352, 15.778938], [5.673197, 6.065041, 16.302924], [6.939146, 8.165654, 16.937944], [5.682643, 2.665909, 17.56497], [6.946297, 4.784764, 18.132125], [5.690435, 6.885499, 18.722752], [6.953879, 8.990053, 19.335295], [0.630705, 1.119662, 0.326503], [1.89637, 3.217071, 0.928807], [0.630705, 5.311169, 1.523362], [1.895842, 7.439135, 2.094906], [0.630705, 1.956905, 2.718436], [1.895383, 4.037682, 3.335885], [0.630705, 6.165997, 3.854784], [1.895596, 0.712641, 4.483583], [6.9441, 7.360229, 14.428205], [6.949369, 3.065279, 13.492744], [5.692371, 5.156501, 13.947709], [0.630705, 6.928214, 12.343697], [6.948102, 8.964713, 11.858955], [0.630705, 3.616767, 11.433267], [6.955072, 5.644796, 10.673654], [0.630705, 7.740591, 10.014573], [6.954191, 2.340636, 9.601651], [0.630705, 4.426041, 8.940233], [6.953029, 6.458019, 8.199062], [0.630705, 1.10853, 7.756764], [6.953531, 3.150647, 7.261102], [1.89523, 4.927744, 5.694155], [0.630705, 6.990431, 6.140673], [0.630705, 2.754735, 5.161329], [0.630705, 9.368575, 15.167459], [1.904228, 3.904352, 15.778938], [0.630705, 6.066541, 16.265456], [1.909802, 8.165654, 16.937944], [0.630705, 2.669129, 17.561948], [1.902652, 4.784764, 18.132125], [0.630705, 6.888852, 18.730387], [1.895069, 8.990053, 19.335295], [3.162354, 1.116504, 0.325791], [4.424474, 3.217055, 0.923895], [3.158177, 5.310341, 1.518537], [4.424474, 7.435894, 2.096532], [3.16071, 1.957183, 2.716838], [4.424474, 4.038415, 3.333836], [3.159526, 6.162954, 3.852608], [4.424474, 0.712829, 4.482822], [1.904848, 7.360229, 14.428205], [1.89958, 3.065279, 13.492744], [0.630705, 5.136469, 13.881951], [3.168827, 6.910841, 12.346967], [1.900846, 8.964713, 11.858955], [3.159456, 3.619947, 11.433819], [1.893876, 5.644796, 10.673654], [3.161297, 7.738602, 10.019926], [1.894757, 2.340636, 9.601651], [3.158462, 4.423157, 8.942483], [1.895919, 6.458019, 8.199062], [3.160145, 1.107254, 7.760945], [1.895418, 3.150647, 7.261102], [4.424474, 4.926256, 5.697113], [3.16033, 6.991359, 6.138763], [3.160445, 2.755262, 5.162535], [3.170184, 9.377732, 15.164993], [4.424474, 3.928402, 15.7934], [3.175751, 6.065041, 16.302924], [4.424474, 8.144652, 16.934432], [3.166305, 2.665909, 17.56497], [4.424474, 4.794559, 18.133361], [3.158514, 6.885499, 18.722752], [4.424474, 8.980671, 19.332473], [5.686594, 1.116504, 0.325791], [6.952578, 3.217071, 0.928807], [5.690771, 5.310341, 1.518537], [6.953106, 7.439135, 2.094906], [5.688238, 1.957183, 2.716838], [6.953566, 4.037682, 3.335885], [5.689423, 6.162954, 3.852608], [6.953352, 0.712641, 4.483583], [4.424474, 7.335579, 14.453899], [4.424474, 3.096901, 13.49956], [3.156577, 5.156501, 13.947709], [5.680122, 6.910841, 12.346967], [4.424474, 8.968246, 11.883286], [5.689492, 3.619947, 11.433819], [4.424474, 5.642748, 10.664447], [5.687651, 7.738602, 10.019926], [4.424474, 2.337825, 9.615239], [5.690486, 4.423157, 8.942483], [4.424474, 6.457049, 8.198203], [5.688804, 1.107254, 7.760945], [4.424474, 3.148393, 7.266351], [6.953719, 4.927744, 5.694155], [5.688619, 6.991359, 6.138763], [5.688504, 2.755262, 5.162535]]}, "relaxed_by_dft_angstrom": {"symbols": ["Cu", "Cu", "Cu", "Cu", "Cu", "Cu", "Cu", "Cu", "Cu", "Cu", "Cu", "Cu", "Cu", "Cu", "Cu", "Cu", "Cu", "Cu", "Cu", "Cu", "Cu", "Cu", "Cu", "Cu", "Cu", "Cu", "Cu", "Cu", "Cu", "Cu", "Cu", "Cu", "Cu", "Cu", "Tc", "Cu", "Cu", "Cu", "Cu", "Cu", "Cu", "Cu", "Cu", "Cu", "Cu", "Cu", "Cu", "Cu", "Cu", "Cu", "Cu", "Cu", "Cu", "Cu", "Cu", "Cu", "Cu", "Cu", "Cu", "Cu", "Cu", "Cu", "Cu", "Cu", "Cu", "Cu", "Cu", "Cu", "Cu", "Cu", "Cu", "Cu", "Cu", "Cu", "Cu", "Cu", "Cu", "Cu", "Cu", "Cu", "Cu", "Cu", "Cu", "Cu", "Cu", "Cu", "Cu", "Cu", "Cu", "Cu", "Cu", "Cu", "Cu", "Cu", "Cu", "Cu"], "cell": [[7.587539, 0.0, 0.0], [0.0, 7.587539, 0.0], [0.0, 2.402721, 19.598203]], "positions": [[5.679587, 9.378056, 15.163797], [6.941123, 3.899934, 15.776237], [5.668489, 6.066054, 16.309469], [6.936733, 8.173193, 16.937727], [5.681976, 2.668685, 17.56509], [6.944783, 4.780146, 18.138083], [5.691568, 6.887749, 18.722315], [6.95562, 8.992489, 19.3352], [0.630705, 1.120563, 0.327091], [1.896593, 3.217001, 0.926752], [0.630705, 5.309219, 1.523704], [1.895323, 7.435904, 2.094065], [0.630705, 1.951676, 2.718601], [1.89335, 4.038882, 3.32899], [0.630705, 6.169188, 3.857823], [1.8975, 0.707209, 4.482973], [6.943458, 7.366301, 14.424815], [6.948649, 3.074058, 13.489878], [5.691755, 5.160913, 13.961921], [0.630705, 6.927192, 12.3399], [6.949419, 8.968444, 11.859366], [0.630705, 3.616882, 11.424539], [6.953715, 5.643239, 10.666672], [0.630705, 7.743158, 10.020993], [6.955089, 2.342336, 9.599261], [0.630705, 4.425774, 8.933705], [6.95153, 6.462684, 8.209636], [0.630705, 1.101876, 7.768013], [6.954154, 3.142627, 7.255737], [1.894776, 4.922977, 5.684788], [0.630705, 6.986015, 6.146423], [0.630705, 2.757238, 5.150008], [0.630705, 9.377532, 15.169761], [1.907825, 3.899934, 15.776237], [0.630705, 6.066361, 16.264714], [1.912215, 8.173193, 16.937727], [0.630705, 2.668997, 17.558533], [1.904165, 4.780146, 18.138083], [0.630705, 6.892583, 18.731885], [1.893328, 8.992489, 19.3352], [3.164178, 1.112041, 0.32697], [4.424474, 3.213472, 0.924987], [3.160235, 5.310435, 1.513216], [4.424474, 7.435248, 2.103208], [3.158261, 1.953798, 2.714001], [4.424474, 4.03978, 3.32784], [3.158757, 6.161087, 3.853919], [4.424474, 0.71166, 4.481878], [1.90549, 7.366301, 14.424815], [1.9003, 3.074058, 13.489878], [0.630705, 5.136315, 13.874016], [3.170023, 6.90689, 12.349821], [1.899529, 8.968444, 11.859366], [3.160437, 3.619147, 11.42588], [1.895233, 5.643239, 10.666672], [3.160307, 7.743395, 10.030923], [1.893859, 2.342336, 9.599261], [3.160197, 4.419753, 8.938068], [1.897418, 6.462684, 8.209636], [3.160583, 1.102085, 7.77306], [1.894795, 3.142627, 7.255737], [4.424474, 4.921925, 5.691118], [3.162592, 6.986463, 6.143917], [3.160227, 2.762155, 5.148083], [3.169361, 9.378056, 15.163797], [4.424474, 3.925734, 15.796395], [3.180459, 6.066054, 16.309469], [4.424474, 8.149286, 16.936098], [3.166973, 2.668685, 17.56509], [4.424474, 4.800399, 18.138149], [3.157381, 6.887749, 18.722315], [4.424474, 8.982669, 19.332055], [5.68477, 1.112041, 0.32697], [6.952356, 3.217001, 0.926752], [5.688713, 5.310435, 1.513216], [6.953625, 7.435904, 2.094065], [5.690688, 1.953798, 2.714001], [6.955599, 4.038882, 3.32899], [5.690191, 6.161087, 3.853919], [6.951449, 0.707209, 4.482973], [4.424474, 7.329162, 14.463967], [4.424474, 3.105119, 13.499715], [3.157194, 5.160913, 13.961921], [5.678926, 6.90689, 12.349821], [4.424474, 8.969838, 11.887723], [5.688512, 3.619147, 11.42588], [4.424474, 5.643398, 10.660559], [5.688642, 7.743395, 10.030923], [4.424474, 2.336982, 9.618038], [5.688752, 4.419753, 8.938068], [4.424474, 6.464018, 8.216041], [5.688365, 1.102085, 7.77306], [4.424474, 3.137565, 7.260068], [6.954173, 4.922977, 5.684788], [5.686357, 6.986463, 6.143917], [5.688722, 2.762155, 5.148083]]}}, {"cell": "Σ9(221) tilt boundary with one Tc", "site": "in place of one Cu, 0.1 Å from site 5, with like sites only 2.53 Å apart, 12 neighbours at 2.53–2.94 Å and the next at 3.37, +1.3 µB", "energy_from_the_grain_eV": -0.045, "dft_version": "0.2.0", "k_mesh": [4, 4, 2], "energy_eV": -635369.2659373165, "stress_GPa": [[0.3943, -0.0, -0.0], [-0.0, -0.722, -0.2487], [-0.0, -0.2487, -0.8315]], "total_site_moment_bohr_magnetons": 1.63, "start_made_by": "relaxation in the learned potential PET-OMat", "start_angstrom": {"symbols": ["Cu", "Cu", "Cu", "Cu", "Cu", "Cu", "Cu", "Cu", "Cu", "Cu", "Cu", "Cu", "Cu", "Cu", "Cu", "Cu", "Cu", "Cu", "Cu", "Cu", "Cu", "Cu", "Cu", "Cu", "Cu", "Cu", "Cu", "Cu", "Cu", "Cu", "Cu", "Cu", "Cu", "Cu", "Cu", "Cu", "Cu", "Cu", "Cu", "Cu", "Cu", "Cu", "Cu", "Cu", "Cu", "Cu", "Cu", "Cu", "Cu", "Cu", "Cu", "Cu", "Cu", "Cu", "Cu", "Cu", "Cu", "Cu", "Cu", "Cu", "Cu", "Cu", "Cu", "Cu", "Cu", "Cu", "Cu", "Cu", "Cu", "Cu", "Cu", "Cu", "Cu", "Cu", "Cu", "Cu", "Cu", "Cu", "Cu", "Cu", "Cu", "Cu", "Cu", "Cu", "Cu", "Cu", "Cu", "Cu", "Cu", "Cu", "Cu", "Cu", "Cu", "Cu", "Cu", "Tc"], "cell": [[7.587539, 0.0, 0.0], [0.0, 7.587539, 0.0], [0.0, 2.402721, 19.598203]], "positions": [[5.689064, 9.367885, 15.154689], [6.953881, 3.919513, 15.779512], [5.689064, 6.037983, 16.304024], [6.954497, 8.120347, 16.924075], [5.689064, 2.637893, 17.536713], [6.954311, 4.764307, 18.113303], [5.689064, 6.855909, 18.707533], [6.95538, 8.954502, 19.308255], [0.629482, 1.089703, 0.305201], [1.895295, 3.184541, 0.91701], [0.631954, 5.274578, 1.504773], [1.895295, 7.412691, 2.071901], [0.627649, 1.928169, 2.705377], [1.895295, 3.994682, 3.330886], [0.639702, 6.131347, 3.829279], [1.895295, 0.688379, 4.461478], [6.952983, 7.322159, 14.49399], [6.953603, 3.092615, 13.501472], [5.689064, 5.163061, 13.924965], [0.628098, 6.986284, 12.392887], [6.95169, 9.007253, 11.853096], [0.632229, 3.654547, 11.449988], [6.954472, 5.702376, 10.722377], [0.629322, 7.773903, 10.018645], [6.956664, 2.375213, 9.612663], [0.639787, 4.483393, 9.01033], [6.952525, 6.496818, 8.204805], [0.628248, 1.148017, 7.736732], [6.969187, 3.237423, 7.316512], [1.895295, 4.923283, 5.668649], [0.637988, 6.991109, 6.138142], [0.642667, 2.719667, 5.201355], [0.630887, 9.368723, 15.157358], [1.895295, 3.919807, 15.780689], [0.631218, 6.038203, 16.304032], [1.895295, 8.121359, 16.925558], [0.631114, 2.641012, 17.543065], [1.895295, 4.76422, 18.118085], [0.632574, 6.856055, 18.711577], [1.895295, 8.957477, 19.314409], [3.161108, 1.089703, 0.305201], [4.422877, 3.18514, 0.904431], [3.158636, 5.274578, 1.504773], [4.42351, 7.396355, 2.061207], [3.16294, 1.928169, 2.705377], [4.427465, 3.999389, 3.326821], [3.150888, 6.131347, 3.829279], [4.40608, 0.647357, 4.439567], [1.895295, 7.322875, 14.492283], [1.895295, 3.092196, 13.50283], [0.630833, 5.163731, 13.924766], [3.162492, 6.986284, 12.392887], [1.895295, 9.008314, 11.853684], [3.158361, 3.654547, 11.449988], [1.895295, 5.707428, 10.735885], [3.161267, 7.773903, 10.018645], [1.895295, 2.370632, 9.604302], [3.150802, 4.483393, 9.01033], [1.895295, 6.499026, 8.209248], [3.162341, 1.148017, 7.736732], [1.895295, 3.220982, 7.304357], [4.422819, 4.936653, 5.667085], [3.152601, 6.991109, 6.138142], [3.147922, 2.719667, 5.201355], [3.159703, 9.368723, 15.157358], [4.424247, 3.919513, 15.779512], [3.159371, 6.038203, 16.304032], [4.423631, 8.120347, 16.924075], [3.159475, 2.641012, 17.543065], [4.423818, 4.764307, 18.113303], [3.158016, 6.856055, 18.711577], [4.422749, 8.954502, 19.308255], [5.689064, 1.085868, 0.293838], [6.955251, 3.18514, 0.904431], [5.689064, 5.275353, 1.494386], [6.954618, 7.396355, 2.061207], [5.689064, 1.913855, 2.679722], [6.950663, 3.999389, 3.326821], [5.689064, 6.127621, 3.829925], [6.972049, 0.647357, 4.439567], [4.425145, 7.322159, 14.49399], [4.424526, 3.092615, 13.501472], [3.159757, 5.163731, 13.924766], [5.689064, 6.981324, 12.389097], [4.426438, 9.007253, 11.853096], [5.689064, 3.656893, 11.448973], [4.423656, 5.702376, 10.722377], [5.689064, 7.776168, 10.00907], [4.421464, 2.375213, 9.612663], [5.689064, 4.482373, 9.003121], [4.425604, 6.496818, 8.204805], [5.689064, 1.173783, 7.72151], [4.408942, 3.237423, 7.316512], [6.95531, 4.936653, 5.667085], [5.689064, 7.014477, 6.132557], [5.689064, 2.679045, 5.202104]]}, "relaxed_by_dft_angstrom": {"symbols": ["Cu", "Cu", "Cu", "Cu", "Cu", "Cu", "Cu", "Cu", "Cu", "Cu", "Cu", "Cu", "Cu", "Cu", "Cu", "Cu", "Cu", "Cu", "Cu", "Cu", "Cu", "Cu", "Cu", "Cu", "Cu", "Cu", "Cu", "Cu", "Cu", "Cu", "Cu", "Cu", "Cu", "Cu", "Cu", "Cu", "Cu", "Cu", "Cu", "Cu", "Cu", "Cu", "Cu", "Cu", "Cu", "Cu", "Cu", "Cu", "Cu", "Cu", "Cu", "Cu", "Cu", "Cu", "Cu", "Cu", "Cu", "Cu", "Cu", "Cu", "Cu", "Cu", "Cu", "Cu", "Cu", "Cu", "Cu", "Cu", "Cu", "Cu", "Cu", "Cu", "Cu", "Cu", "Cu", "Cu", "Cu", "Cu", "Cu", "Cu", "Cu", "Cu", "Cu", "Cu", "Cu", "Cu", "Cu", "Cu", "Cu", "Cu", "Cu", "Cu", "Cu", "Cu", "Cu", "Tc"], "cell": [[7.587539, 0.0, 0.0], [0.0, 7.587539, 0.0], [0.0, 2.402721, 19.598203]], "positions": [[5.689064, 9.371437, 15.151888], [6.953666, 3.918882, 15.780741], [5.689064, 6.03781, 16.307712], [6.95683, 8.124975, 16.921825], [5.689064, 2.634636, 17.531112], [6.953359, 4.763751, 18.115074], [5.689064, 6.857669, 18.700876], [6.955593, 8.955334, 19.306833], [0.631915, 1.08573, 0.30603], [1.895295, 3.184996, 0.917608], [0.63413, 5.274101, 1.499734], [1.895295, 7.408827, 2.074705], [0.627029, 1.923402, 2.700349], [1.895295, 3.99023, 3.329153], [0.639596, 6.125022, 3.828495], [1.895295, 0.681913, 4.456449], [6.951734, 7.318873, 14.5044], [6.956121, 3.100343, 13.500653], [5.689064, 5.16552, 13.937779], [0.627438, 6.991134, 12.398145], [6.95018, 9.011741, 11.854533], [0.630848, 3.656792, 11.440311], [6.954997, 5.705573, 10.722948], [0.629289, 7.780703, 10.028367], [6.956435, 2.37688, 9.615466], [0.641093, 4.488868, 9.010916], [6.953052, 6.505485, 8.218266], [0.627101, 1.146107, 7.748655], [6.97317, 3.237958, 7.3284], [1.895295, 4.925602, 5.663193], [0.635338, 6.99435, 6.140309], [0.648946, 2.720076, 5.190318], [0.632696, 9.372701, 15.155292], [1.895295, 3.92072, 15.778033], [0.631481, 6.036673, 16.30993], [1.895295, 8.124479, 16.925114], [0.631772, 2.642775, 17.540615], [1.895295, 4.764167, 18.121419], [0.6315, 6.856841, 18.709554], [1.895295, 8.957362, 19.3113], [3.158674, 1.08573, 0.30603], [4.421532, 3.182979, 0.900194], [3.15646, 5.274101, 1.499734], [4.425333, 7.390128, 2.055974], [3.163561, 1.923402, 2.700349], [4.428145, 3.999043, 3.312024], [3.150993, 6.125022, 3.828495], [4.40602, 0.629991, 4.420505], [1.895295, 7.319257, 14.502321], [1.895295, 3.103886, 13.497863], [0.629562, 5.170229, 13.93588], [3.163152, 6.991134, 12.398145], [1.895295, 9.015492, 11.85283], [3.159741, 3.656792, 11.440311], [1.895295, 5.714039, 10.735798], [3.1613, 7.780703, 10.028367], [1.895295, 2.374538, 9.602224], [3.149496, 4.488868, 9.010916], [1.895295, 6.509375, 8.217914], [3.163488, 1.146107, 7.748655], [1.895295, 3.215552, 7.299836], [4.41598, 4.930249, 5.659961], [3.155251, 6.99435, 6.140309], [3.141644, 2.720076, 5.190318], [3.157893, 9.372701, 15.155292], [4.424462, 3.918882, 15.780741], [3.159108, 6.036673, 16.30993], [4.421298, 8.124975, 16.921825], [3.158817, 2.642775, 17.540615], [4.42477, 4.763751, 18.115074], [3.159089, 6.856841, 18.709554], [4.422535, 8.955334, 19.306833], [5.689064, 1.082414, 0.283577], [6.956596, 3.182979, 0.900194], [5.689064, 5.269806, 1.486343], [6.952795, 7.390128, 2.055974], [5.689064, 1.908646, 2.658187], [6.949984, 3.999043, 3.312024], [5.689064, 6.120948, 3.830776], [6.972109, 0.629991, 4.420505], [4.426395, 7.318873, 14.5044], [4.422008, 3.100343, 13.500653], [3.161028, 5.170229, 13.93588], [5.689064, 6.981644, 12.394501], [4.427949, 9.011741, 11.854533], [5.689064, 3.655712, 11.443888], [4.423131, 5.705573, 10.722948], [5.689064, 7.778896, 10.019965], [4.421694, 2.37688, 9.615466], [5.689064, 4.485628, 9.00964], [4.425076, 6.505485, 8.218266], [5.689064, 1.16626, 7.73953], [4.404958, 3.237958, 7.3284], [6.962149, 4.930249, 5.659961], [5.689064, 7.005592, 6.135007], [5.689064, 2.660668, 5.210904]]}}, {"cell": "clean Σ5(100) twist boundary", "dft_version": "0.2.0", "k_mesh": [4, 4, 2], "energy_eV": -663116.5369925527, "stress_GPa": [[1.9178, -0.0, -0.0], [-0.0, 1.9178, -0.0], [-0.0, -0.0, 0.3681]], "total_site_moment_bohr_magnetons": 0.0, "start_made_by": "relaxation in the learned potential PET-OMat", "start_angstrom": {"symbols": ["Cu", "Cu", "Cu", "Cu", "Cu", "Cu", "Cu", "Cu", "Cu", "Cu", "Cu", "Cu", "Cu", "Cu", "Cu", "Cu", "Cu", "Cu", "Cu", "Cu", "Cu", "Cu", "Cu", "Cu", "Cu", "Cu", "Cu", "Cu", "Cu", "Cu", "Cu", "Cu", "Cu", "Cu", "Cu", "Cu", "Cu", "Cu", "Cu", "Cu", "Cu", "Cu", "Cu", "Cu", "Cu", "Cu", "Cu", "Cu", "Cu", "Cu", "Cu", "Cu", "Cu", "Cu", "Cu", "Cu", "Cu", "Cu", "Cu", "Cu", "Cu", "Cu", "Cu", "Cu", "Cu", "Cu", "Cu", "Cu", "Cu", "Cu", "Cu", "Cu", "Cu", "Cu", "Cu", "Cu", "Cu", "Cu", "Cu", "Cu", "Cu", "Cu", "Cu", "Cu", "Cu", "Cu", "Cu", "Cu", "Cu", "Cu", "Cu", "Cu", "Cu", "Cu", "Cu", "Cu", "Cu", "Cu", "Cu", "Cu"], "cell": [[7.587539, -2.52918, 0.0], [2.52918, 7.587539, 0.0], [0.0, 0.0, 18.470154]], "positions": [[7.261656, 2.404228, 14.941692], [2.287667, 2.34322, 14.941692], [2.275986, 4.945088, 14.718425], [9.851844, 5.017777, 14.941692], [7.407034, -0.10159, 14.941692], [8.618643, 3.662441, 16.676034], [3.520868, 3.698556, 16.676034], [6.051698, 1.131611, 16.676034], [1.011396, 1.151319, 16.74681], [8.616992, 1.171027, 16.676034], [9.851674, 4.936952, 0.010568], [7.326209, -0.10142, 0.010568], [7.342481, 2.404058, 0.010568], [2.287837, 2.424045, 0.010568], [2.275986, 4.945088, 0.010568], [1.011396, 1.151319, 1.74448], [8.616992, 1.171027, 1.815255], [8.618643, 3.662441, 1.815255], [3.520868, 3.698556, 1.815255], [6.051698, 1.131611, 1.815255], [2.287667, 2.34322, 3.549598], [2.275986, 4.945088, 3.772865], [4.793484, 2.488598, 3.549598], [7.407034, -0.10159, 3.549598], [7.261656, 2.404228, 3.549598], [8.144241, 2.110033, 12.784675], [2.581862, 3.225805, 12.784675], [9.557648, 4.135192, 12.784675], [6.524449, 0.192605, 12.784675], [1.011396, 1.151319, 13.007942], [2.275986, 4.945088, 10.979556], [4.32593, 3.430202, 11.050332], [6.320052, 1.936674, 11.050332], [8.348638, 0.365964, 11.050332], [7.81358, 3.930795, 11.050332], [6.58921, 0.144246, 9.245645], [1.011396, 1.151319, 9.245645], [8.07948, 2.158392, 9.245645], [2.533503, 3.161043, 9.245645], [9.606008, 4.199954, 9.245645], [8.348638, 0.365964, 7.440958], [2.755221, 1.401616, 7.440958], [2.275986, 4.945088, 7.511734], [4.32593, 3.430202, 7.440958], [6.320052, 1.936674, 7.440958], [2.581862, 3.225805, 5.706615], [9.557648, 4.135192, 5.706615], [6.524449, 0.192605, 5.706615], [1.011396, 1.151319, 5.483348], [8.144241, 2.110033, 5.706615], [2.203297, -0.124952, 14.941692], [7.346026, 4.872399, 14.941692], [4.805165, -0.113271, 14.718425], [4.793484, 2.488598, 14.941692], [4.877854, 4.956769, 14.941692], [3.560284, 1.133261, 16.676034], [6.050047, -1.359803, 16.676034], [3.522518, 6.18997, 16.676034], [6.069755, 3.680498, 16.74681], [6.087813, 6.229386, 16.676034], [4.793315, 2.407773, 0.010568], [4.797029, 4.956939, 0.010568], [2.284122, -0.125121, 0.010568], [7.346196, 4.953224, 0.010568], [4.805165, -0.113271, 0.010568], [6.069755, 3.680498, 1.74448], [6.087813, 6.229386, 1.815255], [3.560284, 1.133261, 1.815255], [6.050047, -1.359803, 1.815255], [3.522518, 6.18997, 1.815255], [7.346026, 4.872399, 3.549598], [4.805165, -0.113271, 3.772865], [9.851844, 5.017777, 3.549598], [4.877854, 4.956769, 3.549598], [2.203297, -0.124952, 3.549598], [3.085882, -0.419147, 12.784675], [7.640221, 5.754985, 12.784675], [4.499289, 1.606012, 12.784675], [3.995269, 5.250964, 12.784675], [6.069755, 3.680498, 13.007942], [4.805165, -0.113271, 10.979556], [6.85511, -1.628157, 11.050332], [3.790872, 6.995033, 11.050332], [5.819459, 5.424323, 11.050332], [2.755221, 1.401616, 11.050332], [4.060031, 5.202605, 9.245645], [6.069755, 3.680498, 9.245645], [3.021121, -0.370788, 9.245645], [7.591862, 5.690223, 9.245645], [4.547649, 1.670774, 9.245645], [5.819459, 5.424323, 7.440958], [7.81358, 3.930795, 7.440958], [4.805165, -0.113271, 7.511734], [6.85511, -1.628157, 7.440958], [3.790872, 6.995033, 7.440958], [7.640221, 5.754985, 5.706615], [4.499289, 1.606012, 5.706615], [3.995269, 5.250964, 5.706615], [6.069755, 3.680498, 5.483348], [3.085882, -0.419147, 5.706615]]}, "relaxed_by_dft_angstrom": {"symbols": ["Cu", "Cu", "Cu", "Cu", "Cu", "Cu", "Cu", "Cu", "Cu", "Cu", "Cu", "Cu", "Cu", "Cu", "Cu", "Cu", "Cu", "Cu", "Cu", "Cu", "Cu", "Cu", "Cu", "Cu", "Cu", "Cu", "Cu", "Cu", "Cu", "Cu", "Cu", "Cu", "Cu", "Cu", "Cu", "Cu", "Cu", "Cu", "Cu", "Cu", "Cu", "Cu", "Cu", "Cu", "Cu", "Cu", "Cu", "Cu", "Cu", "Cu", "Cu", "Cu", "Cu", "Cu", "Cu", "Cu", "Cu", "Cu", "Cu", "Cu", "Cu", "Cu", "Cu", "Cu", "Cu", "Cu", "Cu", "Cu", "Cu", "Cu", "Cu", "Cu", "Cu", "Cu", "Cu", "Cu", "Cu", "Cu", "Cu", "Cu", "Cu", "Cu", "Cu", "Cu", "Cu", "Cu", "Cu", "Cu", "Cu", "Cu", "Cu", "Cu", "Cu", "Cu", "Cu", "Cu", "Cu", "Cu", "Cu", "Cu"], "cell": [[7.587539, -2.52918, 0.0], [2.52918, 7.587539, 0.0], [0.0, 0.0, 18.470154]], "positions": [[7.261656, 2.404228, 14.941692], [2.287667, 2.34322, 14.941692], [2.275986, 4.945088, 14.718425], [9.851844, 5.017777, 14.941692], [7.407034, -0.10159, 14.941692], [8.618643, 3.662441, 16.676035], [3.520868, 3.698556, 16.676035], [6.051698, 1.131611, 16.676035], [1.011396, 1.151319, 16.74681], [8.616992, 1.171027, 16.676035], [9.851674, 4.936952, 0.010568], [7.326209, -0.10142, 0.010568], [7.342481, 2.404058, 0.010568], [2.287836, 2.424045, 0.010568], [2.275986, 4.945088, 0.010568], [1.011396, 1.151319, 1.744479], [8.616992, 1.171027, 1.815255], [8.618643, 3.662441, 1.815255], [3.520868, 3.698556, 1.815255], [6.051698, 1.131611, 1.815255], [2.287667, 2.34322, 3.549598], [2.275986, 4.945088, 3.772865], [4.793484, 2.488598, 3.549598], [7.407034, -0.10159, 3.549598], [7.261656, 2.404228, 3.549598], [8.144241, 2.110032, 12.784675], [2.581862, 3.225805, 12.784675], [9.557649, 4.135192, 12.784675], [6.524449, 0.192605, 12.784675], [1.011396, 1.151319, 13.007942], [2.275986, 4.945088, 10.979556], [4.32593, 3.430202, 11.050332], [6.320052, 1.936674, 11.050332], [8.348638, 0.365964, 11.050332], [7.81358, 3.930795, 11.050332], [6.58921, 0.144246, 9.245645], [1.011396, 1.151319, 9.245645], [8.07948, 2.158392, 9.245645], [2.533503, 3.161043, 9.245645], [9.606008, 4.199954, 9.245645], [8.348638, 0.365964, 7.440958], [2.755221, 1.401616, 7.440958], [2.275986, 4.945088, 7.511733], [4.32593, 3.430202, 7.440958], [6.320052, 1.936674, 7.440958], [2.581862, 3.225805, 5.706615], [9.557649, 4.135192, 5.706615], [6.524449, 0.192605, 5.706615], [1.011396, 1.151319, 5.483348], [8.144241, 2.110032, 5.706615], [2.203297, -0.124952, 14.941692], [7.346026, 4.872399, 14.941692], [4.805165, -0.113271, 14.718425], [4.793484, 2.488598, 14.941692], [4.877854, 4.956769, 14.941692], [3.560283, 1.133261, 16.676035], [6.050047, -1.359803, 16.676035], [3.522518, 6.18997, 16.676035], [6.069755, 3.680498, 16.74681], [6.087813, 6.229386, 16.676035], [4.793315, 2.407773, 0.010568], [4.797029, 4.956939, 0.010568], [2.284122, -0.125122, 0.010568], [7.346196, 4.953224, 0.010568], [4.805165, -0.113271, 0.010568], [6.069755, 3.680498, 1.744479], [6.087813, 6.229386, 1.815255], [3.560283, 1.133261, 1.815255], [6.050047, -1.359803, 1.815255], [3.522518, 6.18997, 1.815255], [7.346026, 4.872399, 3.549598], [4.805165, -0.113271, 3.772865], [9.851844, 5.017777, 3.549598], [4.877854, 4.956769, 3.549598], [2.203297, -0.124952, 3.549598], [3.085882, -0.419147, 12.784675], [7.640221, 5.754985, 12.784675], [4.499289, 1.606012, 12.784675], [3.995269, 5.250964, 12.784675], [6.069755, 3.680498, 13.007942], [4.805165, -0.113271, 10.979556], [6.85511, -1.628158, 11.050332], [3.790872, 6.995033, 11.050332], [5.819459, 5.424323, 11.050332], [2.755221, 1.401616, 11.050332], [4.060031, 5.202605, 9.245645], [6.069755, 3.680498, 9.245645], [3.02112, -0.370788, 9.245645], [7.591862, 5.690223, 9.245645], [4.547648, 1.670774, 9.245645], [5.819459, 5.424323, 7.440958], [7.81358, 3.930795, 7.440958], [4.805165, -0.113271, 7.511733], [6.85511, -1.628158, 7.440958], [3.790872, 6.995033, 7.440958], [7.640221, 5.754985, 5.706615], [4.499289, 1.606012, 5.706615], [3.995269, 5.250964, 5.706615], [6.069755, 3.680498, 5.483348], [3.085882, -0.419147, 5.706615]]}}, {"cell": "Σ5(100) twist boundary with one Tc", "site": "in place of one Cu, 0.0 Å from site 2, 12 neighbours at 2.63–2.67 Å and the next at 3.51, +1.5 µB", "energy_from_the_grain_eV": -0.345, "dft_version": "0.2.0", "k_mesh": [4, 4, 2], "energy_eV": -661893.7105594883, "stress_GPa": [[1.4908, 0.0, -0.0], [0.0, 1.4908, -0.0], [-0.0, -0.0, -0.0484]], "total_site_moment_bohr_magnetons": 1.77, "start_made_by": "relaxation in the learned potential PET-OMat", "start_angstrom": {"symbols": ["Cu", "Cu", "Cu", "Cu", "Cu", "Cu", "Cu", "Cu", "Cu", "Cu", "Cu", "Cu", "Cu", "Cu", "Cu", "Cu", "Cu", "Cu", "Cu", "Cu", "Cu", "Tc", "Cu", "Cu", "Cu", "Cu", "Cu", "Cu", "Cu", "Cu", "Cu", "Cu", "Cu", "Cu", "Cu", "Cu", "Cu", "Cu", "Cu", "Cu", "Cu", "Cu", "Cu", "Cu", "Cu", "Cu", "Cu", "Cu", "Cu", "Cu", "Cu", "Cu", "Cu", "Cu", "Cu", "Cu", "Cu", "Cu", "Cu", "Cu", "Cu", "Cu", "Cu", "Cu", "Cu", "Cu", "Cu", "Cu", "Cu", "Cu", "Cu", "Cu", "Cu", "Cu", "Cu", "Cu", "Cu", "Cu", "Cu", "Cu", "Cu", "Cu", "Cu", "Cu", "Cu", "Cu", "Cu", "Cu", "Cu", "Cu", "Cu", "Cu", "Cu", "Cu", "Cu", "Cu", "Cu", "Cu", "Cu", "Cu"], "cell": [[7.587539, -2.52918, 0.0], [2.52918, 7.587539, 0.0], [0.0, 0.0, 18.470154]], "positions": [[7.262421, 2.407536, 14.94399], [2.288544, 2.346736, 14.94399], [2.276703, 4.948557, 14.72344], [9.852401, 5.021198, 14.94399], [7.410199, -0.097312, 14.942049], [8.619934, 3.666776, 16.679058], [3.521011, 3.701158, 16.679058], [6.051666, 1.133538, 16.671134], [1.012113, 1.154788, 16.744933], [8.616843, 1.175069, 16.679058], [9.854101, 4.946125, 0.005293], [7.32404, -0.095232, 0.006782], [7.337494, 2.409236, 0.005293], [2.286844, 2.421809, 0.005293], [2.276703, 4.948557, 0.008795], [1.012113, 1.154788, 1.745496], [8.608328, 1.173066, 1.805392], [8.617931, 3.675291, 1.805392], [3.523014, 3.692643, 1.805392], [6.040203, 1.141013, 1.816024], [2.278603, 2.322498, 3.555816], [2.276703, 4.948557, 3.768129], [4.768409, 2.493453, 3.558603], [7.409138, -0.072329, 3.558603], [7.238183, 2.417477, 3.555816], [8.145749, 2.11274, 12.789375], [2.58334, 3.230064, 12.789375], [9.557605, 4.13787, 12.789375], [6.525112, 0.195957, 12.788237], [1.012113, 1.154788, 13.012107], [2.276703, 4.948557, 10.984622], [4.325552, 3.434611, 11.056978], [6.322196, 1.942323, 11.058133], [8.350295, 0.370528, 11.056978], [7.815393, 3.933324, 11.056978], [6.590202, 0.150144, 9.260848], [1.012113, 1.154788, 9.257009], [8.08279, 2.161297, 9.249251], [2.534783, 3.167105, 9.249251], [9.606162, 4.200829, 9.249251], [8.348255, 0.364248, 7.452818], [2.760892, 1.403865, 7.458804], [2.276703, 4.948557, 7.507566], [4.331832, 3.43257, 7.452818], [6.31955, 1.935188, 7.458804], [2.587946, 3.214321, 5.719357], [9.552999, 4.153613, 5.719357], [6.522562, 0.182077, 5.722011], [1.012113, 1.154788, 5.498986], [8.130006, 2.108134, 5.719357], [2.201566, -0.122292, 14.942049], [7.347552, 4.87342, 14.942049], [4.805882, -0.109802, 14.716653], [4.793393, 2.494514, 14.942049], [4.878524, 4.960398, 14.94399], [3.562542, 1.135981, 16.671134], [6.049222, -1.355586, 16.671134], [3.524102, 6.192865, 16.679058], [6.070472, 3.683967, 16.744933], [6.089279, 6.234397, 16.671134], [4.791312, 2.408355, 0.006782], [4.803451, 4.958699, 0.005293], [2.287725, -0.124373, 0.006782], [7.349633, 4.959579, 0.006782], [4.805882, -0.109802, 0.005457], [6.070472, 3.683967, 1.745496], [6.100742, 6.226921, 1.816024], [3.555067, 1.124518, 1.816024], [6.056698, -1.344123, 1.816024], [3.532617, 6.194868, 1.805392], [7.372536, 4.874481, 3.558603], [4.805882, -0.109802, 3.778473], [9.862341, 5.045436, 3.555816], [4.902762, 4.950458, 3.555816], [2.202627, -0.147275, 3.558603], [3.086653, -0.415561, 12.788237], [7.640821, 5.758507, 12.788237], [4.500124, 1.609427, 12.788237], [3.995196, 5.255194, 12.789375], [6.070472, 3.683967, 13.012107], [4.805882, -0.109802, 10.987361], [6.858008, -1.626116, 11.058133], [3.790649, 6.997407, 11.056978], [5.818749, 5.425611, 11.058133], [2.753757, 1.406512, 11.058133], [4.058155, 5.206637, 9.249251], [6.070472, 3.683967, 9.257009], [3.021563, -0.369748, 9.260848], [7.595008, 5.693417, 9.260848], [4.545936, 1.674517, 9.260848], [5.821395, 5.432747, 7.458804], [7.809113, 3.935364, 7.452818], [4.805882, -0.109802, 7.530574], [6.850872, -1.623469, 7.458804], [3.79269, 7.003686, 7.452818], [7.626941, 5.761057, 5.722011], [4.514004, 1.606878, 5.722011], [4.010939, 5.2598, 5.719357], [6.070472, 3.683967, 5.498986], [3.089203, -0.401681, 5.722011]]}, "relaxed_by_dft_angstrom": {"symbols": ["Cu", "Cu", "Cu", "Cu", "Cu", "Cu", "Cu", "Cu", "Cu", "Cu", "Cu", "Cu", "Cu", "Cu", "Cu", "Cu", "Cu", "Cu", "Cu", "Cu", "Cu", "Tc", "Cu", "Cu", "Cu", "Cu", "Cu", "Cu", "Cu", "Cu", "Cu", "Cu", "Cu", "Cu", "Cu", "Cu", "Cu", "Cu", "Cu", "Cu", "Cu", "Cu", "Cu", "Cu", "Cu", "Cu", "Cu", "Cu", "Cu", "Cu", "Cu", "Cu", "Cu", "Cu", "Cu", "Cu", "Cu", "Cu", "Cu", "Cu", "Cu", "Cu", "Cu", "Cu", "Cu", "Cu", "Cu", "Cu", "Cu", "Cu", "Cu", "Cu", "Cu", "Cu", "Cu", "Cu", "Cu", "Cu", "Cu", "Cu", "Cu", "Cu", "Cu", "Cu", "Cu", "Cu", "Cu", "Cu", "Cu", "Cu", "Cu", "Cu", "Cu", "Cu", "Cu", "Cu", "Cu", "Cu", "Cu", "Cu"], "cell": [[7.587539, -2.52918, 0.0], [2.52918, 7.587539, 0.0], [0.0, 0.0, 18.470154]], "positions": [[7.264052, 2.407562, 14.943992], [2.288518, 2.348367, 14.943992], [2.276703, 4.948557, 14.721845], [9.852426, 5.019567, 14.943992], [7.408407, -0.098579, 14.941811], [8.618925, 3.666145, 16.676295], [3.52202, 3.70179, 16.676295], [6.051344, 1.134723, 16.669025], [1.012113, 1.154788, 16.744818], [8.617475, 1.17406, 16.676295], [9.851052, 4.945191, 0.001966], [7.323038, -0.095396, 0.001353], [7.338428, 2.406187, 0.001966], [2.289893, 2.422744, 0.001966], [2.276703, 4.948557, 0.005354], [1.012113, 1.154788, 1.73964], [8.60913, 1.169226, 1.797827], [8.614091, 3.674489, 1.797827], [3.526854, 3.693445, 1.797827], [6.041091, 1.141723, 1.810881], [2.281752, 2.312909, 3.557735], [2.276703, 4.948557, 3.795995], [4.76969, 2.490188, 3.552149], [7.405872, -0.07361, 3.552149], [7.228593, 2.414329, 3.557735], [8.14441, 2.113948, 12.788361], [2.582132, 3.228725, 12.788361], [9.558812, 4.139209, 12.788361], [6.526289, 0.196145, 12.7879], [1.012113, 1.154788, 13.010721], [2.276703, 4.948557, 10.984224], [4.324169, 3.436372, 11.056554], [6.318392, 1.942236, 11.059617], [8.352057, 0.371911, 11.056554], [7.816776, 3.931562, 11.056554], [6.589413, 0.155115, 9.263118], [1.012113, 1.154788, 9.260349], [8.081111, 2.159609, 9.251752], [2.536471, 3.165426, 9.251752], [9.604474, 4.202508, 9.251752], [8.345979, 0.364729, 7.4575], [2.760666, 1.394224, 7.464126], [2.276703, 4.948557, 7.514703], [4.331351, 3.430294, 7.4575], [6.309909, 1.935415, 7.464126], [2.574303, 3.200536, 5.73883], [9.566641, 4.167399, 5.73883], [6.523932, 0.192352, 5.716622], [1.012113, 1.154788, 5.499717], [8.11622, 2.121777, 5.73883], [2.203358, -0.121026, 14.941811], [7.346286, 4.875212, 14.941811], [4.805882, -0.109802, 14.718801], [4.794659, 2.492722, 14.941811], [4.876893, 4.960373, 14.943992], [3.561357, 1.13566, 16.669025], [6.050408, -1.355264, 16.669025], [3.52347, 6.193874, 16.676295], [6.070472, 3.683967, 16.744818], [6.0896, 6.233211, 16.669025], [4.791476, 2.407353, 0.001353], [4.802516, 4.961747, 0.001966], [2.288727, -0.124209, 0.001353], [7.349469, 4.960581, 0.001353], [4.805882, -0.109802, 0.002299], [6.070472, 3.683967, 1.73964], [6.099854, 6.226212, 1.810881], [3.554357, 1.125407, 1.810881], [6.057407, -1.345011, 1.810881], [3.531815, 6.198708, 1.797827], [7.371254, 4.877747, 3.552149], [4.805882, -0.109802, 3.772956], [9.859193, 5.055026, 3.557735], [4.912351, 4.953606, 3.557735], [2.205892, -0.145994, 3.552149], [3.085476, -0.41575, 12.7879], [7.64101, 5.75733, 12.7879], [4.499935, 1.610604, 12.7879], [3.996535, 5.253987, 12.788361], [6.070472, 3.683967, 13.010721], [4.805882, -0.109802, 10.98464], [6.857921, -1.622312, 11.059617], [3.788888, 6.996023, 11.056554], [5.822553, 5.425698, 11.059617], [2.753844, 1.402707, 11.059617], [4.059834, 5.208326, 9.251752], [6.070472, 3.683967, 9.260349], [3.022352, -0.374719, 9.263118], [7.599979, 5.694206, 9.263118], [4.540966, 1.673728, 9.263118], [5.831036, 5.43252, 7.464126], [7.809594, 3.93764, 7.4575], [4.805882, -0.109802, 7.526982], [6.851099, -1.613829, 7.464126], [3.794966, 7.003205, 7.4575], [7.637217, 5.759687, 5.716622], [4.503728, 1.608247, 5.716622], [4.024725, 5.246158, 5.73883], [6.070472, 3.683967, 5.499717], [3.087833, -0.411957, 5.716622]]}}, {"cell": "Σ5(100) twist boundary with one Tc", "site": "in place of one Cu, 0.1 Å from site 3, with like sites only 2.49 Å apart, 12 neighbours at 2.52–2.64 Å and the next at 3.50, +0.2 µB", "energy_from_the_grain_eV": -0.208, "dft_version": "0.2.0", "k_mesh": [4, 4, 2], "energy_eV": -661893.5711916651, "stress_GPa": [[1.4686, -0.016, 0.1818], [-0.016, 1.4621, 0.0012], [0.1818, 0.0012, -0.1303]], "total_site_moment_bohr_magnetons": 0.27, "start_made_by": "relaxation in the learned potential PET-OMat", "start_angstrom": {"symbols": ["Cu", "Cu", "Cu", "Cu", "Cu", "Cu", "Cu", "Cu", "Cu", "Cu", "Cu", "Cu", "Cu", "Cu", "Cu", "Cu", "Cu", "Cu", "Cu", "Cu", "Cu", "Cu", "Cu", "Cu", "Cu", "Cu", "Cu", "Cu", "Cu", "Cu", "Cu", "Cu", "Cu", "Cu", "Cu", "Cu", "Cu", "Cu", "Cu", "Cu", "Cu", "Cu", "Cu", "Cu", "Cu", "Cu", "Cu", "Cu", "Cu", "Cu", "Cu", "Cu", "Cu", "Cu", "Cu", "Tc", "Cu", "Cu", "Cu", "Cu", "Cu", "Cu", "Cu", "Cu", "Cu", "Cu", "Cu", "Cu", "Cu", "Cu", "Cu", "Cu", "Cu", "Cu", "Cu", "Cu", "Cu", "Cu", "Cu", "Cu", "Cu", "Cu", "Cu", "Cu", "Cu", "Cu", "Cu", "Cu", "Cu", "Cu", "Cu", "Cu", "Cu", "Cu", "Cu", "Cu", "Cu", "Cu", "Cu", "Cu"], "cell": [[7.587539, -2.52918, 0.0], [2.52918, 7.587539, 0.0], [0.0, 0.0, 18.470154]], "positions": [[7.235155, 2.38818, 14.925611], [2.208634, 2.3655, 14.91569], [2.266326, 4.966634, 14.717108], [9.781349, 5.025034, 14.934458], [7.348672, -0.114368, 14.953112], [8.57764, 3.655437, 16.676703], [3.482968, 3.708922, 16.680285], [6.044849, 1.126951, 16.686114], [0.942605, 1.14458, 16.746189], [8.587518, 1.168217, 16.679551], [9.801371, 4.930003, 0.024612], [7.289769, -0.111113, 0.029217], [7.316804, 2.392675, 0.026925], [2.242456, 2.421119, 0.030114], [2.240302, 4.944834, 0.022338], [0.974315, 1.137316, 1.762787], [8.58246, 1.166245, 1.835542], [8.582983, 3.649365, 1.838689], [3.483583, 3.690797, 1.828503], [6.019608, 1.120881, 1.833791], [2.2508, 2.3385, 3.558303], [2.257029, 4.945559, 3.788517], [4.752998, 2.481461, 3.560768], [7.374263, -0.124288, 3.550426], [7.223541, 2.382785, 3.582172], [8.188857, 2.120463, 12.789103], [2.642205, 3.24269, 12.781179], [9.616519, 4.142816, 12.769875], [6.565295, 0.208949, 12.772144], [1.021264, 1.168948, 12.99079], [2.31836, 4.958296, 10.975564], [4.370979, 3.452633, 11.042022], [6.368566, 1.954415, 11.042744], [8.39348, 0.382493, 11.049746], [7.858522, 3.944483, 11.053448], [6.630402, 0.160307, 9.247462], [1.052856, 1.170231, 9.245325], [8.121344, 2.173796, 9.245931], [2.573958, 3.177209, 9.244601], [9.646204, 4.214759, 9.24517], [8.387603, 0.382234, 7.440762], [2.792359, 1.420276, 7.444009], [2.315311, 4.956568, 7.516814], [4.362761, 3.449826, 7.447945], [6.359279, 1.954566, 7.451631], [2.626504, 3.237931, 5.70118], [9.601057, 4.148309, 5.73086], [6.558033, 0.217211, 5.714431], [1.027421, 1.165158, 5.494578], [8.178793, 2.131334, 5.717261], [2.138016, -0.156203, 14.901568], [7.291563, 4.862831, 14.943951], [4.776321, -0.111728, 14.71212], [4.754067, 2.49419, 14.915556], [4.838221, 4.935199, 14.950472], [3.512066, 1.11664, 16.6618], [5.988766, -1.366757, 16.689123], [3.478874, 6.196577, 16.681898], [6.032167, 3.648482, 16.751878], [6.033557, 6.181589, 16.686608], [4.765703, 2.40131, 0.036291], [4.758254, 4.939499, 0.028142], [2.229708, -0.146998, 0.036489], [7.302257, 4.929029, 0.025654], [4.772496, -0.13654, 0.035779], [6.042887, 3.665644, 1.766857], [6.051301, 6.21732, 1.835171], [3.522785, 1.120797, 1.831288], [6.012907, -1.377823, 1.831269], [3.482663, 6.180522, 1.834725], [7.311921, 4.864952, 3.566214], [4.787812, -0.111602, 3.781455], [9.816936, 5.007386, 3.567374], [4.845366, 4.936878, 3.551105], [2.169765, -0.142946, 3.574753], [3.128998, -0.391605, 12.773076], [7.69857, 5.761735, 12.80022], [4.559172, 1.621848, 12.752665], [4.044134, 5.277165, 12.777242], [6.098581, 3.697243, 12.997232], [4.848648, -0.104159, 10.977818], [6.893268, -1.61509, 11.040694], [3.835984, 7.013673, 11.04283], [5.869553, 5.443258, 11.051688], [2.796409, 1.421332, 11.046113], [4.103143, 5.221211, 9.247934], [6.11289, 3.700064, 9.247471], [3.064053, -0.353461, 9.245265], [7.63236, 5.704505, 9.245675], [4.588285, 1.687168, 9.246805], [5.85963, 5.44194, 7.440531], [7.849523, 3.948516, 7.44409], [4.844363, -0.100439, 7.51695], [6.891775, -1.609603, 7.447337], [3.831149, 7.013356, 7.451181], [7.684945, 5.770546, 5.703066], [4.543515, 1.619277, 5.727692], [4.027956, 5.276342, 5.714933], [6.083037, 3.694575, 5.494825], [3.119627, -0.395241, 5.714987]]}, "relaxed_by_dft_angstrom": {"symbols": ["Cu", "Cu", "Cu", "Cu", "Cu", "Cu", "Cu", "Cu", "Cu", "Cu", "Cu", "Cu", "Cu", "Cu", "Cu", "Cu", "Cu", "Cu", "Cu", "Cu", "Cu", "Cu", "Cu", "Cu", "Cu", "Cu", "Cu", "Cu", "Cu", "Cu", "Cu", "Cu", "Cu", "Cu", "Cu", "Cu", "Cu", "Cu", "Cu", "Cu", "Cu", "Cu", "Cu", "Cu", "Cu", "Cu", "Cu", "Cu", "Cu", "Cu", "Cu", "Cu", "Cu", "Cu", "Cu", "Tc", "Cu", "Cu", "Cu", "Cu", "Cu", "Cu", "Cu", "Cu", "Cu", "Cu", "Cu", "Cu", "Cu", "Cu", "Cu", "Cu", "Cu", "Cu", "Cu", "Cu", "Cu", "Cu", "Cu", "Cu", "Cu", "Cu", "Cu", "Cu", "Cu", "Cu", "Cu", "Cu", "Cu", "Cu", "Cu", "Cu", "Cu", "Cu", "Cu", "Cu", "Cu", "Cu", "Cu", "Cu"], "cell": [[7.587539, -2.52918, 0.0], [2.52918, 7.587539, 0.0], [0.0, 0.0, 18.470154]], "positions": [[7.233734, 2.391539, 14.925804], [2.207863, 2.371632, 14.915614], [2.260386, 4.963571, 14.719722], [9.784667, 5.022159, 14.936325], [7.351991, -0.11236, 14.952454], [8.574232, 3.656244, 16.677259], [3.486856, 3.708786, 16.684188], [6.050454, 1.125494, 16.688103], [0.943405, 1.146054, 16.745699], [8.590146, 1.170878, 16.681881], [9.803508, 4.932132, 0.021063], [7.292515, -0.10853, 0.027907], [7.314682, 2.391749, 0.02666], [2.244691, 2.420096, 0.031003], [2.241556, 4.942785, 0.02272], [0.975968, 1.139533, 1.759529], [8.583023, 1.166831, 1.835995], [8.581836, 3.652133, 1.832415], [3.488, 3.690925, 1.826625], [6.02223, 1.12192, 1.834401], [2.255555, 2.342366, 3.557798], [2.254984, 4.943624, 3.786775], [4.756898, 2.478991, 3.561568], [7.375098, -0.120832, 3.551018], [7.228467, 2.389556, 3.578244], [8.187536, 2.121348, 12.786525], [2.642232, 3.240979, 12.778209], [9.615635, 4.14448, 12.770193], [6.567016, 0.206623, 12.771587], [1.024287, 1.169848, 12.993161], [2.317353, 4.957596, 10.971923], [4.369851, 3.453859, 11.041608], [6.363969, 1.954087, 11.046043], [8.395827, 0.380625, 11.048891], [7.858729, 3.942466, 11.050478], [6.630126, 0.162711, 9.250087], [1.052793, 1.169714, 9.243795], [8.118108, 2.170002, 9.249553], [2.574995, 3.175494, 9.242606], [9.644075, 4.216453, 9.247766], [8.386132, 0.381625, 7.441306], [2.792646, 1.417902, 7.445477], [2.311394, 4.956952, 7.5204], [4.360804, 3.453476, 7.447962], [6.355892, 1.954282, 7.452147], [2.622066, 3.235752, 5.704834], [9.597154, 4.149813, 5.728734], [6.554355, 0.215571, 5.714233], [1.027462, 1.165216, 5.492153], [8.173372, 2.128709, 5.716669], [2.138441, -0.159139, 14.89969], [7.290806, 4.868138, 14.942599], [4.782534, -0.117765, 14.7067], [4.756614, 2.49426, 14.913939], [4.833092, 4.933304, 14.950442], [3.513993, 1.111233, 16.664781], [5.988952, -1.365696, 16.689019], [3.475922, 6.196587, 16.68376], [6.032811, 3.647791, 16.753392], [6.030883, 6.174286, 16.688318], [4.767618, 2.401063, 0.040709], [4.759178, 4.940271, 0.029242], [2.230112, -0.152337, 0.041213], [7.303967, 4.9324, 0.023904], [4.776218, -0.138603, 0.039408], [6.045881, 3.668554, 1.768235], [6.053836, 6.214657, 1.834265], [3.523378, 1.121268, 1.829881], [6.020998, -1.378293, 1.831173], [3.480878, 6.179453, 1.837516], [7.317322, 4.871669, 3.566797], [4.786443, -0.111764, 3.779946], [9.823549, 5.005576, 3.565271], [4.845918, 4.93873, 3.552221], [2.17738, -0.137958, 3.570393], [3.127972, -0.391338, 12.773942], [7.698879, 5.759935, 12.793158], [4.556162, 1.617429, 12.756008], [4.039782, 5.279977, 12.777118], [6.094987, 3.69792, 12.994747], [4.847491, -0.1045, 10.97426], [6.894471, -1.612939, 11.037504], [3.835014, 7.015874, 11.044249], [5.869062, 5.444306, 11.051023], [2.799752, 1.419192, 11.040388], [4.101932, 5.223857, 9.250252], [6.111994, 3.700276, 9.24864], [3.061675, -0.356658, 9.24491], [7.63284, 5.701679, 9.244114], [4.587298, 1.689211, 9.245379], [5.856857, 5.441968, 7.441017], [7.850799, 3.944609, 7.446002], [4.842208, -0.101115, 7.520732], [6.890451, -1.607108, 7.448614], [3.826809, 7.012608, 7.45124], [7.679532, 5.768501, 5.709421], [4.541484, 1.619993, 5.729386], [4.022614, 5.275721, 5.714382], [6.083566, 3.695733, 5.496196], [3.114967, -0.396143, 5.715352]]}}, {"cell": "Σ5(100) twist boundary with one Tc", "site": "in place of one Cu, 0.0 Å from site 4, 12 neighbours at 2.55–2.58 Å and the next at 3.49", "energy_from_the_grain_eV": -0.147, "dft_version": "0.2.0", "k_mesh": [4, 4, 2], "energy_eV": -661893.5077003927, "stress_GPa": [[1.48, -0.0, -0.0], [-0.0, 1.48, -0.0], [-0.0, -0.0, -0.2734]], "total_site_moment_bohr_magnetons": 0.0, "start_made_by": "relaxation in the learned potential PET-OMat", "start_angstrom": {"symbols": ["Cu", "Cu", "Cu", "Cu", "Cu", "Cu", "Cu", "Cu", "Cu", "Cu", "Cu", "Cu", "Cu", "Cu", "Cu", "Cu", "Cu", "Cu", "Cu", "Cu", "Cu", "Cu", "Cu", "Cu", "Cu", "Cu", "Cu", "Cu", "Cu", "Cu", "Cu", "Cu", "Cu", "Cu", "Cu", "Cu", "Cu", "Cu", "Cu", "Cu", "Cu", "Cu", "Cu", "Cu", "Cu", "Cu", "Cu", "Cu", "Cu", "Cu", "Cu", "Cu", "Cu", "Cu", "Cu", "Cu", "Cu", "Cu", "Cu", "Cu", "Cu", "Cu", "Cu", "Cu", "Cu", "Cu", "Cu", "Cu", "Cu", "Cu", "Cu", "Cu", "Cu", "Cu", "Cu", "Cu", "Cu", "Cu", "Cu", "Cu", "Cu", "Cu", "Cu", "Cu", "Cu", "Cu", "Cu", "Cu", "Cu", "Cu", "Cu", "Cu", "Tc", "Cu", "Cu", "Cu", "Cu", "Cu", "Cu", "Cu"], "cell": [[7.587539, -2.52918, 0.0], [2.52918, 7.587539, 0.0], [0.0, 0.0, 18.470154]], "positions": [[7.2591, 2.410531, 14.952668], [2.285549, 2.343415, 14.952668], [2.276703, 4.948557, 14.731905], [9.855395, 5.02452, 14.952668], [7.406874, -0.094647, 14.948625], [8.619193, 3.666285, 16.679449], [3.521752, 3.70165, 16.679449], [6.050486, 1.135556, 16.679863], [1.012113, 1.154788, 16.751937], [8.617334, 1.174328, 16.679449], [9.850759, 4.94022, 0.010033], [7.326308, -0.097153, 0.00894], [7.343399, 2.405894, 0.010033], [2.290186, 2.427715, 0.010033], [2.276703, 4.948557, 0.004438], [1.012113, 1.154788, 1.732055], [8.623905, 1.175364, 1.808076], [8.620229, 3.659714, 1.808076], [3.520716, 3.70822, 1.808076], [6.05663, 1.13269, 1.811293], [2.303564, 2.353053, 3.549036], [2.276703, 4.948557, 3.772771], [4.807162, 2.5074, 3.523488], [7.423084, -0.111082, 3.523488], [7.268738, 2.392516, 3.549036], [8.147288, 2.108337, 12.805863], [2.587743, 3.231604, 12.805863], [9.553202, 4.136331, 12.805863], [6.521703, 0.199473, 12.794915], [1.012113, 1.154788, 13.026161], [2.276703, 4.948557, 10.999265], [4.321359, 3.438781, 11.075178], [6.322353, 1.949501, 11.073698], [8.354466, 0.374721, 11.075178], [7.819586, 3.929153, 11.075178], [6.609438, 0.158017, 9.281061], [1.012113, 1.154788, 9.261904], [8.081378, 2.179243, 9.26175], [2.516838, 3.165693, 9.26175], [9.624107, 4.202242, 9.26175], [8.325834, 0.390866, 7.449815], [2.723425, 1.40599, 7.441699], [2.276703, 4.948557, 7.529251], [4.305215, 3.41015, 7.449815], [6.321675, 1.972655, 7.441699], [2.531371, 3.230011, 5.718518], [9.609574, 4.137924, 5.718518], [6.540652, 0.243245, 5.668993], [1.012113, 1.154788, 5.4748], [8.145696, 2.164709, 5.718518], [2.204891, -0.124958, 14.948625], [7.350218, 4.876746, 14.948625], [4.805882, -0.109802, 14.726038], [4.790727, 2.491189, 14.948625], [4.881845, 4.957404, 14.952668], [3.560525, 1.134802, 16.679863], [6.05124, -1.354406, 16.679863], [3.523611, 6.193606, 16.679449], [6.070472, 3.683967, 16.751937], [6.090459, 6.232379, 16.679863], [4.793233, 2.410623, 0.00894], [4.797545, 4.962041, 0.010033], [2.285457, -0.122451, 0.00894], [7.347711, 4.957311, 0.00894], [4.805882, -0.109802, 0.012071], [6.070472, 3.683967, 1.732055], [6.084315, 6.235245, 1.811293], [3.563391, 1.140945, 1.811293], [6.048374, -1.36055, 1.811293], [3.51704, 6.19257, 1.808076], [7.333783, 4.860535, 3.523488], [4.805882, -0.109802, 3.750771], [9.837381, 5.014881, 3.549036], [4.872207, 4.975418, 3.549036], [2.18868, -0.108522, 3.523488], [3.090061, -0.419078, 12.794915], [7.644338, 5.761916, 12.794915], [4.496607, 1.606019, 12.794915], [3.993657, 5.259597, 12.805863], [6.070472, 3.683967, 13.026161], [4.805882, -0.109802, 10.988082], [6.865185, -1.626273, 11.073698], [3.786479, 6.993213, 11.075178], [5.818592, 5.418434, 11.073698], [2.746579, 1.406669, 11.073698], [4.059567, 5.188692, 9.26175], [6.070472, 3.683967, 9.261904], [3.002327, -0.377621, 9.281061], [7.602882, 5.674181, 9.281061], [4.538063, 1.693753, 9.281061], [5.81927, 5.395279, 7.441699], [7.83573, 3.957785, 7.449815], [4.805882, -0.109802, 7.507771], [6.88834, -1.625595, 7.441699], [3.815111, 6.977069, 7.449815], [7.688109, 5.742967, 5.668993], [4.452836, 1.624968, 5.668993], [3.995249, 5.203226, 5.718518], [6.070472, 3.683967, 5.4748], [3.071112, -0.462849, 5.668993]]}, "relaxed_by_dft_angstrom": {"symbols": ["Cu", "Cu", "Cu", "Cu", "Cu", "Cu", "Cu", "Cu", "Cu", "Cu", "Cu", "Cu", "Cu", "Cu", "Cu", "Cu", "Cu", "Cu", "Cu", "Cu", "Cu", "Cu", "Cu", "Cu", "Cu", "Cu", "Cu", "Cu", "Cu", "Cu", "Cu", "Cu", "Cu", "Cu", "Cu", "Cu", "Cu", "Cu", "Cu", "Cu", "Cu", "Cu", "Cu", "Cu", "Cu", "Cu", "Cu", "Cu", "Cu", "Cu", "Cu", "Cu", "Cu", "Cu", "Cu", "Cu", "Cu", "Cu", "Cu", "Cu", "Cu", "Cu", "Cu", "Cu", "Cu", "Cu", "Cu", "Cu", "Cu", "Cu", "Cu", "Cu", "Cu", "Cu", "Cu", "Cu", "Cu", "Cu", "Cu", "Cu", "Cu", "Cu", "Cu", "Cu", "Cu", "Cu", "Cu", "Cu", "Cu", "Cu", "Cu", "Cu", "Tc", "Cu", "Cu", "Cu", "Cu", "Cu", "Cu", "Cu"], "cell": [[7.587539, -2.52918, 0.0], [2.52918, 7.587539, 0.0], [0.0, 0.0, 18.470154]], "positions": [[7.262957, 2.410842, 14.951554], [2.285238, 2.347273, 14.951554], [2.276703, 4.948557, 14.724664], [9.855707, 5.020662, 14.951554], [7.406203, -0.096782, 14.950827], [8.618997, 3.665328, 16.679299], [3.521947, 3.702606, 16.679299], [6.050344, 1.137722, 16.679456], [1.012113, 1.154788, 16.754079], [8.618291, 1.174133, 16.679299], [9.849924, 4.939485, 0.007821], [7.325643, -0.094669, 0.008554], [7.344134, 2.40506, 0.007821], [2.291021, 2.428449, 0.007821], [2.276703, 4.948557, 0.007598], [1.012113, 1.154788, 1.725416], [8.624102, 1.174821, 1.805911], [8.619686, 3.659517, 1.805911], [3.521259, 3.708418, 1.805911], [6.055624, 1.134085, 1.809692], [2.303817, 2.355399, 3.549212], [2.276703, 4.948557, 3.778677], [4.809813, 2.508049, 3.520059], [7.423734, -0.113733, 3.520059], [7.271084, 2.392263, 3.549212], [8.146179, 2.1069, 12.803432], [2.58918, 3.230495, 12.803432], [9.551765, 4.13744, 12.803432], [6.523021, 0.19954, 12.798185], [1.012113, 1.154788, 13.024324], [2.276703, 4.948557, 10.993998], [4.32231, 3.443035, 11.076084], [6.318668, 1.946727, 11.073675], [8.35872, 0.37377, 11.076084], [7.818635, 3.9249, 11.076084], [6.610166, 0.15601, 9.285135], [1.012113, 1.154788, 9.262192], [8.078974, 2.172821, 9.261039], [2.523259, 3.163289, 9.261039], [9.617685, 4.204645, 9.261039], [8.32766, 0.390139, 7.45163], [2.724536, 1.406053, 7.4457], [2.276703, 4.948557, 7.529929], [4.305941, 3.411976, 7.45163], [6.321738, 1.971545, 7.4457], [2.536128, 3.22812, 5.720722], [9.604816, 4.139815, 5.720722], [6.545106, 0.240106, 5.664906], [1.012113, 1.154788, 5.478085], [8.143804, 2.159952, 5.720722], [2.205561, -0.122822, 14.950827], [7.348083, 4.877416, 14.950827], [4.805882, -0.109802, 14.729448], [4.792862, 2.490519, 14.950827], [4.877988, 4.957093, 14.951554], [3.558358, 1.134659, 16.679456], [6.053407, -1.354264, 16.679456], [3.522654, 6.193802, 16.679299], [6.070472, 3.683967, 16.754079], [6.090601, 6.230213, 16.679456], [4.790749, 2.409958, 0.008554], [4.796811, 4.962875, 0.007821], [2.286122, -0.124936, 0.008554], [7.350196, 4.957976, 0.008554], [4.805882, -0.109802, 0.009196], [6.070472, 3.683967, 1.725416], [6.085321, 6.23385, 1.809692], [3.561995, 1.13994, 1.809692], [6.049769, -1.359544, 1.809692], [3.516842, 6.193114, 1.805911], [7.331132, 4.859886, 3.520059], [4.805882, -0.109802, 3.75739], [9.837127, 5.012535, 3.549212], [4.869861, 4.975672, 3.549212], [2.188031, -0.105872, 3.520059], [3.088744, -0.419144, 12.798185], [7.644405, 5.760598, 12.798185], [4.49654, 1.607336, 12.798185], [3.994766, 5.261034, 12.803432], [6.070472, 3.683967, 13.024324], [4.805882, -0.109802, 10.992429], [6.862411, -1.622588, 11.073675], [3.782225, 6.994164, 11.076084], [5.822277, 5.421208, 11.073675], [2.749353, 1.402983, 11.073675], [4.061971, 5.195114, 9.261039], [6.070472, 3.683967, 9.262192], [3.001598, -0.375615, 9.285135], [7.600875, 5.673453, 9.285135], [4.54007, 1.694482, 9.285135], [5.819207, 5.39639, 7.4457], [7.835004, 3.955959, 7.45163], [4.805882, -0.109802, 7.504825], [6.887229, -1.625658, 7.4457], [3.813284, 6.977795, 7.45163], [7.68497, 5.738513, 5.664906], [4.455974, 1.629421, 5.664906], [3.997141, 5.207983, 5.720722], [6.070472, 3.683967, 5.478085], [3.066659, -0.45971, 5.664906]]}}], "run_times": ["r²SCAN equation of state in the DFT code (1 atoms): 16 s on 16 vCPUs (Intel Xeon).", "vibrations with the learned potential PET-OMat (108 atoms): 66 s on 16 vCPUs (Intel Xeon).", "search for sites, and vibrations, with the learned potential PET-OMat, 4 runs (88 to 108 atoms): 82 to 258 s each on 16 vCPUs (AMD EPYC, Intel Xeon).", "r²SCAN relaxation, 7 runs (88 to 108 atoms): 35 to 1,825 s each on 16 vCPUs (AMD EPYC).", "search for the boundary's structure with the learned potential PET-OMat, 3 runs (88 to 100 atoms): 44 to 54 s each on 16 vCPUs (Intel Xeon).", "r²SCAN relaxation, 7 runs (88 to 100 atoms): 461 to 3,678 s each on 60 vCPUs (AMD EPYC, Intel Xeon)."]}